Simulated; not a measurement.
{"material": "NiSi on AlP(110)", "family": "semiconductors under one contact", "design": {"semiconductor": "AlP", "face": "(110)", "contact": "NiSi"}, "name": "NiSi on AlP(110)", "semiconductor": "AlP", "semiconductor_face": "(110)", "contact": "NiSi", "contact_structure": "MnP type", "contact_space_group": "Pnma", "spin": "none, so any magnetic order is left out", "terminating_element": null, "segregated_element": null, "method": "Periodic cells of alternating semiconductor and contact, each with two interfaces and its own orientation of the contact, which takes the strain. The learned potential PET-MAD chose each cell's endings and arrangement. Our DFT code then relaxed all but the semiconductor's middle in r²SCAN (PAW, 480 eV). A barrier joins r²SCAN's Fermi level to the bulk's HSE06 band edges through the electrostatic potential in that middle, with spin–orbit coupling in the valence edge. It and the interface energy are means of the cell's two interfaces. The interface energy is against the bulk semiconductor and the strained contact, whose strain energy is the learned potential's, at the chemical potentials given, which are in the middle of any range that is left free, and against the pure element for any added atoms. That with no reservoir has each cell at the potentials that favour it least, of those that the two crystals allow. A relaxation has settled once its forces are under 0.12 eV/Å and the next step promises under 0.03 eV, or once they are under 0.35 eV/Å and two steps have gained under 0.03 eV.", "check_against_measurements": {"summary": "The calculated electron barriers were compared with 84 published values, for cleanly laid metals and a few silicides on 16 semiconductors, and their difference between two semiconductors under one contact was 0.42 eV off (root mean square), or 0.38 eV without two partly finished cases. Diamond, SiC, GaN and ZnO were then set aside, as their barriers had been 0.6 to 1.2 eV off in separate checks of changing the contact, and on the other eleven it was 0.30 eV off, against 0.58 eV for predicting none, with barriers that were 0.16 eV too low on average, and nearly 0.4 eV on ZnS, ZnTe and CdTe. The difference between two contacts on one III–V crystal was worse than predicting none, and so was that between two nitrides or other such compounds on Si or Ge. On Ge, counting a later comparison, six of the seven contacts that were calculated under 0.35 eV measure 0.49 to 0.60. The ordered alloys, InAs, GaSb, AlSb, AlP, BP, BAs, BeTe, CdSe, the polar faces of CdS, compound contacts on any of these but Si and Ge, hole barriers, interface energies and the effect of changing the face are unchecked.", "properties": {"electron barrier": {"bar": "missed, with an error in a change of 0.42 eV, against a bar of 0.40 and 1.50 for predicting no change, once two partly finished cases are counted", "least_change_taken_as_resolved": "0.45 eV"}}, "failed": {"a barrier's change between two contacts on one III–V crystal": "an error in a change of 0.22 eV, against a bar of 0.40 and 0.17 for predicting no change", "a barrier's change between two nitrides or other such compounds on Si or Ge": "an error in a change of 0.36 eV, against a bar of 0.40 and 0.26 for predicting no change"}}, "notes": ["every interface is clean and at 0 K; the search lets the outer 3 to 4 Å of each crystal mix, which for a reactive metal can take up most or all of the contact, as that may be only 11 Å thick", "the search is short and can miss the lowest arrangement, and the barriers have no image lowering or band bending", "the k-mesh is shifted to leave out the zone's centre, so states at a band's very edge aren't sampled; a negative barrier means that the Fermi level lies in the band, and its size is rough", "VASP supplied the band edges' small steps from the k-mesh to the true extrema, and the spin–orbit shift"], "electron_barrier_eV": 0.62, "hole_barrier_eV": 1.64, "hse06_band_gap_eV": 2.26, "interface_energy_J_per_m2": 1.41, "interface_energy_with_no_reservoir_J_per_m2": 1.84, "values_are": "means over the cells", "cells_without_a_result": 0, "barrier_standard_error_eV": 0.07, "barrier_standard_error_is": "from the 0.14 eV by which such a contact's cells usually scatter", "chemical_potentials_against_the_elements_eV": {"Al": -0.75, "P": -0.75, "Ni": -0.48, "Si": -0.48}, "cells": [{"contact_face": "(100)", "contact_strains_percent": [-1.7, -3.7], "area_angstrom2": 105.9, "formula": "Al67Ni73P65Si60", "electron_barrier_eV": 0.47, "hole_barrier_eV": 1.79, "interface_energy_J_per_m2": 1.37, "k_mesh": [6, 2, 1], "largest_force_eV_per_angstrom": 0.08, "relaxation_settled": true, "thickest_mixed_layer_angstrom": 0.5, "contact_atoms": 133, "contact_atoms_over_3.6_angstrom_from_the_semiconductors": 84, "structure_from_the_learned_potential": {"lattice_angstrom": [[0.0, 5.472, 0.0], [-19.346, 0.0, 0.0], [2.38, 2.62, 39.51]], "species": ["Ni", "Ni", "Ni", "Ni", "Ni", "Ni", "Ni", "Ni", "Ni", "Ni", "Ni", "Ni", "Si", "Si", "Si", "Si", "Si", "Si", "Si", "Si", "Si", "Si", "Si", "Si", "Ni", "Ni", "Ni", "Ni", "Ni", "Ni", "Ni", "Ni", "Ni", "Ni", "Ni", "Ni", "Al", "Al", "Al", "Al", "Al", "Al", "P", "P", "P", "P", "Ni", "P", "P", "P", "P", "P", "P", "Al", "Al", "Al", "Al", "Al", "Al", "Al", "Al", "Al", "Al", "P", "P", "P", "P", "P", "Al", "P", "Al", "P", "Al", "P", "Al", "P", "Al", "P", "Al", "P", "Al", "P", "Al", "P", "Al", "P", "Al", "P", "Al", "P", "Al", "P", "Al", "P", "Al", "P", "Al", "P", "Al", "P", "Al", "P", "Al", "P", "Al", "P", "Al", "P", "Al", "P", "Al", "P", "Al", "P", "Al", "P", "Al", "P", "Al", "P", "Al", "P", "Al", "P", "Al", "P", "Al", "P", "Al", "P", "Al", "P", "Al", "P", "Al", "P", "Al", "P", "P", "P", "P", "P", "P", "Al", "Al", "Al", "Al", "Al", "Al", "Al", "Al", "Al", "Al", "P", "P", "P", "P", "P", "P", "P", "P", "P", "P", "Al", "Al", "Al", "Al", "Al", "Al", "Ni", "Ni", "Ni", "Ni", "Ni", "Ni", "Ni", "Ni", "Ni", "Ni", "Ni", "Ni", "Si", "Si", "Si", "Si", "Si", "Si", "Si", "Si", "Si", "Si", "Si", "Si", "Ni", "Ni", "Ni", "Ni", "Ni", "Ni", "Ni", "Ni", "Ni", "Ni", "Ni", "Ni", "Si", "Si", "Si", "Si", "Si", "Si", "Si", "Si", "Si", "Si", "Si", "Si", "Ni", "Ni", "Ni", "Ni", "Ni", "Ni", "Ni", "Ni", "Ni", "Ni", "Ni", "Ni", "Si", "Si", "Si", "Si", "Si", "Si", "Si", "Si", "Si", "Si", "Si", "Si", "Ni", "Ni", "Ni", "Ni", "Ni", "Ni", "Ni", "Ni", "Ni", "Ni", "Ni", "Ni", "Si", "Si", "Si", "Si", "Si", "Si", "Si", "Si", "Si", "Si", "Si", "Si"], "cartesian_positions_angstrom": [[-10.453, 2.604, -15.915], [-0.777, 2.604, -15.881], [-13.697, 2.595, -15.919], [-16.901, 2.606, -15.874], [-7.174, 2.563, -15.778], [-3.989, 2.558, -15.727], [-8.789, 0.549, -15.778], [-12.08, 0.577, -15.815], [-18.513, 0.588, -15.784], [-2.417, 0.548, -15.727], [-15.315, 0.585, -15.794], [-5.564, 0.529, -15.631], [-12.102, 3.875, -14.991], [-8.853, 3.843, -14.939], [-18.494, 3.896, -14.949], [-15.262, 3.867, -14.95], [-2.341, 3.848, -14.846], [-5.6, 3.828, -14.78], [-0.821, 1.244, -14.108], [-10.446, 1.214, -14.146], [-7.263, 1.117, -13.984], [-13.642, 1.265, -14.084], [-16.914, 1.235, -14.021], [-3.944, 1.101, -13.901], [-10.502, 3.33, -13.347], [-15.233, 5.373, -13.34], [-18.634, 5.414, -13.3], [-12.001, 5.374, -13.322], [-0.664, 3.311, -13.244], [-16.882, 3.457, -13.277], [-8.961, 5.303, -13.242], [-7.363, 3.246, -13.198], [-3.929, 3.249, -13.154], [-2.226, 5.288, -13.13], [-13.624, 3.448, -13.152], [-5.642, 5.268, -13.052], [-5.665, 2.05, -11.98], [-9.019, 1.97, -12.013], [-2.274, 2.018, -11.964], [-18.292, 2.04, -11.921], [-12.271, 1.808, -11.947], [-15.146, 1.735, -11.897], [-3.87, 4.865, -11.76], [-7.431, 4.837, -11.775], [-11.691, 4.052, -11.654], [-15.3, 3.99, -11.64], [-16.951, 5.505, -11.529], [-19.054, 4.28, -11.512], [-13.527, 1.289, -9.824], [-9.662, 1.388, -9.756], [-1.959, 1.473, -9.656], [-17.496, 1.31, -9.699], [-5.794, 1.547, -9.633], [-11.554, 5.361, -9.68], [-15.451, 5.329, -9.641], [-7.67, 5.583, -9.566], [-3.9, 5.621, -9.54], [-0.104, 5.47, -9.521], [-13.518, 2.676, -7.831], [-9.66, 2.735, -7.781], [-17.401, 2.711, -7.765], [-1.95, 2.784, -7.701], [-5.795, 2.836, -7.687], [-3.861, 4.164, -7.7], [-7.75, 4.134, -7.722], [-11.604, 4.065, -7.734], [-15.453, 4.03, -7.72], [0.008, 4.068, -7.666], [-11.607, -0.008, -5.798], [-13.536, 1.36, -5.85], [-7.749, 0.022, -5.777], [-9.682, 1.377, -5.834], [-3.872, 0.036, -5.759], [-5.811, 1.388, -5.814], [0.008, 0.01, -5.769], [-1.93, 1.373, -5.806], [-15.462, -0.017, -5.798], [-17.394, 1.356, -5.826], [-9.673, 2.736, -3.869], [-11.608, 4.104, -3.869], [-5.804, 2.736, -3.869], [-7.738, 4.104, -3.869], [-1.935, 2.736, -3.869], [-3.869, 4.104, -3.869], [-17.412, 2.736, -3.869], [0.0, 4.104, -3.869], [-13.542, 2.736, -3.869], [-15.477, 4.104, -3.869], [-7.738, 0.0, -1.935], [-9.673, 1.368, -1.935], [-3.869, 0.0, -1.935], [-5.804, 1.368, -1.935], [0.0, 0.0, -1.935], [-1.935, 1.368, -1.935], [-15.477, 0.0, -1.935], [-17.412, 1.368, -1.935], [-11.608, 0.0, -1.935], [-13.542, 1.368, -1.935], [-5.804, 2.736, 0.0], [-7.738, 4.104, 0.0], [-1.935, 2.736, 0.0], [-3.869, 4.104, 0.0], [-17.412, 2.736, 0.0], [0.0, 4.104, 0.0], [-13.542, 2.736, 0.0], [-15.477, 4.104, 0.0], [-9.673, 2.736, 0.0], [-11.608, 4.104, 0.0], [-3.869, 0.0, 1.935], [-5.804, 1.368, 1.935], [0.0, 0.0, 1.935], [-1.935, 1.368, 1.935], [-15.477, 0.0, 1.935], [-17.412, 1.368, 1.935], [-11.608, 0.0, 1.935], [-13.542, 1.368, 1.935], [-7.738, 0.0, 1.935], [-9.673, 1.368, 1.935], [-1.935, 2.736, 3.869], [-3.869, 4.104, 3.869], [-17.412, 2.736, 3.869], [0.0, 4.104, 3.869], [-13.542, 2.736, 3.869], [-15.477, 4.104, 3.869], [-9.673, 2.736, 3.869], [-11.608, 4.104, 3.869], [-5.804, 2.736, 3.869], [-7.738, 4.104, 3.869], [-0.002, 0.045, 5.752], [-1.947, 1.382, 5.804], [-15.469, 0.011, 5.78], [-17.403, 1.382, 5.806], [-11.604, -0.02, 5.803], [-13.532, 1.361, 5.828], [-7.751, -0.019, 5.801], [-9.678, 1.354, 5.852], [-3.883, 0.012, 5.778], [-5.821, 1.36, 5.826], [-7.754, 4.029, 7.722], [-11.607, 4.03, 7.727], [-15.47, 4.099, 7.709], [-0.004, 4.168, 7.678], [-3.887, 4.098, 7.703], [-1.923, 2.817, 7.683], [-17.434, 2.815, 7.686], [-5.801, 2.708, 7.774], [-13.559, 2.705, 7.781], [-9.681, 2.655, 7.842], [-3.797, 5.535, 9.547], [-15.564, 5.534, 9.556], [-0.007, 5.602, 9.53], [-7.696, 5.313, 9.666], [-11.667, 5.312, 9.674], [-1.92, 1.502, 9.615], [-17.439, 1.501, 9.619], [-5.798, 1.333, 9.733], [-13.564, 1.334, 9.746], [-9.682, 1.238, 9.838], [-7.795, 3.995, 11.624], [-11.563, 3.997, 11.636], [-15.824, 4.754, 11.752], [-3.539, 4.755, 11.742], [-0.009, 4.729, 11.711], [-11.083, 1.741, 11.95], [-8.268, 1.74, 11.94], [-5.075, 1.856, 11.974], [-14.275, 1.864, 11.993], [-1.78, 1.97, 11.957], [-17.584, 1.971, 11.961], [-9.671, 3.415, 13.081], [-17.621, 5.166, 13.02], [-1.746, 5.166, 13.016], [-0.012, 3.13, 13.11], [-3.469, 3.161, 13.171], [-15.898, 3.161, 13.18], [-14.321, 5.219, 13.242], [-5.04, 5.22, 13.231], [-11.315, 5.301, 13.318], [-6.537, 3.256, 13.288], [-8.025, 5.302, 13.306], [-12.808, 3.254, 13.307], [-0.01, 0.982, 13.806], [-9.667, 1.186, 14.065], [-16.021, 1.028, 13.974], [-3.344, 1.029, 13.969], [-12.855, 1.15, 14.133], [-6.494, 1.159, 14.122], [-1.669, 3.709, 14.739], [-17.706, 3.712, 14.744], [-8.134, 3.786, 14.945], [-11.198, 3.779, 14.956], [-14.434, 3.745, 14.933], [-4.933, 3.749, 14.925], [-1.624, 0.419, 15.575], [-17.752, 0.422, 15.58], [-11.231, 0.476, 15.813], [-8.093, 0.476, 15.812], [-14.5, 0.452, 15.764], [-4.868, 0.451, 15.762], [-0.016, 2.442, 15.646], [-16.126, 2.467, 15.758], [-3.251, 2.464, 15.752], [-9.656, 2.483, 15.944], [-12.835, 2.508, 15.911], [-6.517, 2.503, 15.914], [-12.881, 4.685, 16.784], [-16.174, 4.64, 16.67], [-0.016, 4.604, 16.587], [-3.204, 4.635, 16.662], [-6.463, 4.668, 16.798], [-9.655, 4.649, 16.841], [-11.275, 1.906, 17.568], [-14.556, 1.922, 17.471], [-17.789, 1.86, 17.356], [-1.596, 1.857, 17.35], [-4.809, 1.903, 17.479], [-8.045, 1.89, 17.584], [-11.291, 5.221, 18.436], [-14.581, 5.223, 18.363], [-17.811, 5.202, 18.327], [-1.583, 5.2, 18.317], [-4.776, 5.211, 18.389], [-8.023, 5.213, 18.466], [-12.933, 3.184, 18.475], [-16.22, 3.177, 18.403], [-0.026, 3.172, 18.362], [-3.161, 3.175, 18.4], [-6.402, 3.178, 18.506], [-9.655, 3.177, 18.544], [-12.954, 1.014, 19.355], [-16.214, 1.026, 19.324], [-0.033, 1.047, 19.328], [-3.16, 1.035, 19.329], [-6.37, 1.012, 19.41], [-9.66, 1.006, 19.424], [-11.317, 3.746, 20.134], [-14.589, 3.761, 20.075], [-17.813, 3.766, 20.088], [-1.605, 3.783, 20.089], [-4.747, 3.762, 20.121], [-8.005, 3.734, 20.171], [-11.329, 0.443, 21.007], [-14.577, 0.45, 20.986], [-17.798, 0.442, 21.018], [-1.63, 0.435, 21.044], [-4.724, 0.433, 21.053], [-8.009, 0.436, 21.039], [-12.966, 2.483, 21.064], [-16.193, 2.478, 21.056], [-0.054, 2.465, 21.092], [-3.162, 2.461, 21.1], [-6.351, 2.476, 21.12], [-9.675, 2.488, 21.109], [-12.96, 4.637, 21.965], [-16.164, 4.63, 21.977], [-0.046, 4.612, 22.035], [-3.173, 4.574, 22.089], [-6.368, 4.645, 22.022], [-9.682, 4.656, 21.968], [-11.333, 1.93, 22.702], [-14.548, 1.919, 22.713], [-17.772, 1.924, 22.745], [-1.624, 1.847, 22.822], [-4.757, 1.88, 22.803], [-8.04, 1.94, 22.721]]}, "structure_relaxed_in_r2scan": {"lattice_angstrom": [[0.0, 5.472, 0.0], [-19.346, 0.0, 0.0], [2.375, 2.602, 39.518]], "species": ["Ni", "Ni", "Ni", "Ni", "Ni", "Ni", "Ni", "Ni", "Ni", "Ni", "Ni", "Ni", "Si", "Si", "Si", "Si", "Si", "Si", "Si", "Si", "Si", "Si", "Si", "Si", "Ni", "Ni", "Ni", "Ni", "Ni", "Ni", "Ni", "Ni", "Ni", "Ni", "Ni", "Ni", "Al", "Al", "Al", "Al", "Al", "Al", "P", "P", "P", "P", "Ni", "P", "P", "P", "P", "P", "P", "Al", "Al", "Al", "Al", "Al", "Al", "Al", "Al", "Al", "Al", "P", "P", "P", "P", "P", "Al", "P", "Al", "P", "Al", "P", "Al", "P", "Al", "P", "Al", "P", "Al", "P", "Al", "P", "Al", "P", "Al", "P", "Al", "P", "Al", "P", "Al", "P", "Al", "P", "Al", "P", "Al", "P", "Al", "P", "Al", "P", "Al", "P", "Al", "P", "Al", "P", "Al", "P", "Al", "P", "Al", "P", "Al", "P", "Al", "P", "Al", "P", "Al", "P", "Al", "P", "Al", "P", "Al", "P", "Al", "P", "Al", "P", "Al", "P", "Al", "P", "P", "P", "P", "P", "P", "Al", "Al", "Al", "Al", "Al", "Al", "Al", "Al", "Al", "Al", "P", "P", "P", "P", "P", "P", "P", "P", "P", "P", "Al", "Al", "Al", "Al", "Al", "Al", "Ni", "Ni", "Ni", "Ni", "Ni", "Ni", "Ni", "Ni", "Ni", "Ni", "Ni", "Ni", "Si", "Si", "Si", "Si", "Si", "Si", "Si", "Si", "Si", "Si", "Si", "Si", "Ni", "Ni", "Ni", "Ni", "Ni", "Ni", "Ni", "Ni", "Ni", "Ni", "Ni", "Ni", "Si", "Si", "Si", "Si", "Si", "Si", "Si", "Si", "Si", "Si", "Si", "Si", "Ni", "Ni", "Ni", "Ni", "Ni", "Ni", "Ni", "Ni", "Ni", "Ni", "Ni", "Ni", "Si", "Si", "Si", "Si", "Si", "Si", "Si", "Si", "Si", "Si", "Si", "Si", "Ni", "Ni", "Ni", "Ni", "Ni", "Ni", "Ni", "Ni", "Ni", "Ni", "Ni", "Ni", "Si", "Si", "Si", "Si", "Si", "Si", "Si", "Si", "Si", "Si", "Si", "Si"], "cartesian_positions_angstrom": [[-10.441, 2.635, -15.937], [-0.794, 2.626, -15.886], [-13.708, 2.62, -15.905], [-16.894, 2.633, -15.885], [-7.147, 2.576, -15.773], [-3.993, 2.573, -15.708], [-8.754, 0.574, -15.789], [-12.075, 0.6, -15.838], [-18.527, 0.609, -15.796], [-2.453, 0.568, -15.715], [-15.326, 0.606, -15.807], [-5.534, 0.541, -15.612], [-12.093, 3.896, -14.989], [-8.835, 3.882, -14.962], [-18.497, 3.918, -14.952], [-15.271, 3.902, -14.945], [-2.343, 3.88, -14.846], [-5.595, 3.85, -14.762], [-0.821, 1.247, -14.133], [-10.417, 1.229, -14.187], [-7.236, 1.123, -13.969], [-13.646, 1.247, -14.085], [-16.956, 1.254, -14.053], [-3.955, 1.104, -13.864], [-10.462, 3.344, -13.38], [-15.298, 5.409, -13.358], [-18.641, 5.431, -13.303], [-11.962, 5.412, -13.345], [-0.67, 3.315, -13.254], [-16.894, 3.448, -13.274], [-8.928, 5.335, -13.245], [-7.388, 3.247, -13.232], [-3.896, 3.246, -13.178], [-2.237, 5.308, -13.125], [-13.64, 3.456, -13.212], [-5.634, 5.266, -13.026], [-5.667, 2.114, -12.0], [-9.034, 1.993, -12.028], [-2.256, 2.038, -11.97], [-18.321, 2.029, -11.933], [-12.31, 1.832, -11.961], [-15.265, 1.804, -11.981], [-3.851, 4.789, -11.737], [-7.439, 4.76, -11.759], [-11.661, 4.073, -11.691], [-15.251, 4.062, -11.656], [-16.964, 5.547, -11.506], [-19.027, 4.272, -11.521], [-13.503, 1.287, -9.804], [-9.65, 1.366, -9.762], [-1.982, 1.442, -9.656], [-17.535, 1.281, -9.682], [-5.801, 1.522, -9.65], [-11.555, 5.349, -9.695], [-15.431, 5.349, -9.66], [-7.672, 5.552, -9.558], [-3.918, 5.587, -9.526], [-0.131, 5.435, -9.522], [-13.514, 2.676, -7.839], [-9.665, 2.72, -7.797], [-17.391, 2.703, -7.79], [-1.954, 2.762, -7.71], [-5.8, 2.806, -7.705], [-3.868, 4.14, -7.682], [-7.749, 4.114, -7.707], [-11.596, 4.064, -7.731], [-15.452, 4.04, -7.727], [0.002, 4.048, -7.658], [-11.609, -0.009, -5.812], [-13.536, 1.365, -5.839], [-7.752, 0.017, -5.788], [-9.682, 1.376, -5.825], [-3.874, 0.03, -5.769], [-5.813, 1.382, -5.804], [0.012, 0.007, -5.784], [-1.932, 1.367, -5.796], [-15.463, -0.015, -5.813], [-17.396, 1.362, -5.822], [-9.673, 2.736, -3.869], [-11.608, 4.104, -3.869], [-5.804, 2.736, -3.869], [-7.738, 4.104, -3.869], [-1.935, 2.736, -3.869], [-3.869, 4.104, -3.869], [-17.412, 2.736, -3.869], [0.0, 4.104, -3.869], [-13.542, 2.736, -3.869], [-15.477, 4.104, -3.869], [-7.738, 0.0, -1.935], [-9.673, 1.368, -1.935], [-3.869, 0.0, -1.935], [-5.804, 1.368, -1.935], [0.0, 0.0, -1.935], [-1.935, 1.368, -1.935], [-15.477, 0.0, -1.935], [-17.412, 1.368, -1.935], [-11.608, 0.0, -1.935], [-13.542, 1.368, -1.935], [-5.804, 2.736, 0.0], [-7.738, 4.104, 0.0], [-1.935, 2.736, 0.0], [-3.869, 4.104, 0.0], [-17.412, 2.736, 0.0], [0.0, 4.104, 0.0], [-13.542, 2.736, 0.0], [-15.477, 4.104, 0.0], [-9.673, 2.736, 0.0], [-11.608, 4.104, 0.0], [-3.869, 0.0, 1.935], [-5.804, 1.368, 1.935], [0.0, 0.0, 1.935], [-1.935, 1.368, 1.935], [-15.477, 0.0, 1.935], [-17.412, 1.368, 1.935], [-11.608, 0.0, 1.935], [-13.542, 1.368, 1.935], [-7.738, 0.0, 1.935], [-9.673, 1.368, 1.935], [-1.935, 2.736, 3.869], [-3.869, 4.104, 3.869], [-17.412, 2.736, 3.869], [0.0, 4.104, 3.869], [-13.542, 2.736, 3.869], [-15.477, 4.104, 3.869], [-9.673, 2.736, 3.869], [-11.608, 4.104, 3.869], [-5.804, 2.736, 3.869], [-7.738, 4.104, 3.869], [0.0, 0.036, 5.764], [-1.944, 1.375, 5.797], [-15.465, 0.006, 5.789], [-17.402, 1.376, 5.799], [-11.601, -0.021, 5.816], [-13.53, 1.361, 5.822], [-7.75, -0.02, 5.813], [-9.675, 1.358, 5.842], [-3.882, 0.008, 5.786], [-5.818, 1.36, 5.819], [-7.744, 4.03, 7.721], [-11.606, 4.032, 7.727], [-15.469, 4.079, 7.693], [0.0, 4.143, 7.67], [-3.879, 4.077, 7.686], [-1.917, 2.788, 7.701], [-17.429, 2.787, 7.705], [-5.8, 2.695, 7.787], [-13.55, 2.694, 7.795], [-9.676, 2.654, 7.85], [-3.786, 5.498, 9.536], [-15.563, 5.498, 9.547], [-0.0, 5.572, 9.525], [-7.696, 5.313, 9.674], [-11.656, 5.311, 9.687], [-1.914, 1.471, 9.627], [-17.434, 1.472, 9.633], [-5.774, 1.312, 9.734], [-13.575, 1.314, 9.748], [-9.674, 1.228, 9.814], [-7.807, 4.041, 11.653], [-11.552, 4.037, 11.666], [-15.808, 4.677, 11.737], [-3.541, 4.673, 11.722], [-0.001, 4.674, 11.708], [-11.102, 1.762, 11.985], [-8.267, 1.76, 11.971], [-5.097, 1.882, 11.989], [-14.261, 1.872, 12.009], [-1.776, 2.01, 11.974], [-17.573, 2.01, 11.982], [-9.674, 3.413, 13.097], [-17.607, 5.164, 13.008], [-1.746, 5.163, 12.998], [-0.005, 3.122, 13.128], [-3.492, 3.148, 13.196], [-15.861, 3.15, 13.211], [-14.337, 5.237, 13.242], [-5.027, 5.234, 13.212], [-11.339, 5.332, 13.342], [-6.542, 3.25, 13.292], [-8.013, 5.333, 13.332], [-12.822, 3.252, 13.315], [-0.006, 0.971, 13.776], [-9.674, 1.185, 14.079], [-16.03, 1.026, 13.971], [-3.334, 1.021, 13.944], [-12.88, 1.155, 14.179], [-6.472, 1.159, 14.155], [-1.666, 3.724, 14.724], [-17.699, 3.725, 14.737], [-8.143, 3.805, 14.944], [-11.198, 3.803, 14.95], [-14.426, 3.769, 14.948], [-4.936, 3.771, 14.92], [-1.606, 0.423, 15.551], [-17.773, 0.427, 15.559], [-11.23, 0.492, 15.842], [-8.097, 0.492, 15.832], [-14.515, 0.466, 15.779], [-4.845, 0.465, 15.756], [-0.015, 2.446, 15.624], [-16.129, 2.476, 15.756], [-3.241, 2.472, 15.731], [-9.666, 2.499, 15.953], [-12.823, 2.528, 15.936], [-6.52, 2.52, 15.923], [-12.895, 4.706, 16.816], [-16.202, 4.652, 16.683], [-0.018, 4.603, 16.597], [-3.179, 4.645, 16.666], [-6.446, 4.685, 16.807], [-9.655, 4.657, 16.871], [-11.271, 1.936, 17.59], [-14.579, 1.95, 17.474], [-17.805, 1.875, 17.332], [-1.586, 1.88, 17.319], [-4.789, 1.932, 17.459], [-8.042, 1.919, 17.589], [-11.296, 5.24, 18.446], [-14.619, 5.244, 18.371], [-17.832, 5.223, 18.341], [-1.57, 5.223, 18.32], [-4.751, 5.235, 18.381], [-8.005, 5.231, 18.471], [-12.951, 3.19, 18.498], [-16.257, 3.187, 18.426], [-0.028, 3.183, 18.395], [-3.14, 3.191, 18.413], [-6.38, 3.187, 18.519], [-9.646, 3.186, 18.584], [-12.978, 1.017, 19.354], [-16.244, 1.045, 19.328], [-0.037, 1.067, 19.326], [-3.146, 1.058, 19.307], [-6.347, 1.021, 19.406], [-9.649, 1.008, 19.434], [-11.325, 3.751, 20.144], [-14.614, 3.765, 20.08], [-17.828, 3.783, 20.104], [-1.605, 3.802, 20.089], [-4.725, 3.779, 20.113], [-7.98, 3.742, 20.182], [-11.337, 0.451, 20.987], [-14.606, 0.456, 20.962], [-17.823, 0.45, 21.011], [-1.635, 0.446, 21.004], [-4.689, 0.443, 21.022], [-7.986, 0.442, 21.028], [-12.982, 2.497, 21.064], [-16.224, 2.498, 21.069], [-0.07, 2.487, 21.089], [-3.149, 2.481, 21.086], [-6.315, 2.495, 21.113], [-9.666, 2.508, 21.111], [-12.972, 4.658, 21.965], [-16.178, 4.654, 21.994], [-0.074, 4.631, 22.057], [-3.159, 4.585, 22.11], [-6.336, 4.668, 22.029], [-9.686, 4.687, 21.973], [-11.341, 1.94, 22.684], [-14.563, 1.923, 22.694], [-17.807, 1.935, 22.746], [-1.636, 1.836, 22.805], [-4.725, 1.883, 22.79], [-8.021, 1.963, 22.702]]}}, {"contact_face": "(100)", "contact_strains_percent": [0.3, -5.6], "area_angstrom2": 105.9, "formula": "Al70Ni74P70Si60", "electron_barrier_eV": 0.72, "hole_barrier_eV": 1.53, "interface_energy_J_per_m2": 1.47, "k_mesh": [4, 2, 1], "largest_force_eV_per_angstrom": 0.085, "relaxation_settled": true, "thickest_mixed_layer_angstrom": 0.5, "contact_atoms": 134, "contact_atoms_over_3.6_angstrom_from_the_semiconductors": 88, "structure_from_the_learned_potential": {"lattice_angstrom": [[-7.738, 5.472, 0.0], [-3.869, -10.944, 0.0], [-4.039, -3.128, 41.618]], "species": ["Ni", "Ni", "Ni", "Ni", "Ni", "Ni", "Ni", "Ni", "Ni", "Ni", "Ni", "Ni", "Si", "Si", "Si", "Si", "Si", "Si", "Si", "Si", "Si", "Si", "Si", "Si", "Ni", "Ni", "Ni", "Ni", "Ni", "Ni", "Ni", "Ni", "Ni", "Ni", "Ni", "Ni", "Al", "P", "P", "Al", "P", "Ni", "Al", "P", "Al", "Al", "P", "P", "Al", "P", "Al", "Al", "Al", "P", "P", "Al", "P", "P", "Al", "P", "Al", "P", "P", "P", "Al", "Al", "Al", "Al", "Al", "Al", "Al", "Al", "P", "P", "P", "P", "P", "Al", "P", "Al", "P", "Al", "P", "Al", "P", "Al", "P", "Al", "P", "Al", "P", "Al", "P", "Al", "P", "Al", "P", "Al", "P", "Al", "P", "Al", "P", "Al", "P", "Al", "P", "Al", "P", "Al", "P", "Al", "P", "Al", "P", "Al", "P", "Al", "P", "Al", "P", "Al", "P", "Al", "P", "Al", "P", "Al", "P", "Al", "P", "Al", "P", "Al", "P", "Al", "P", "Al", "P", "Al", "P", "Al", "P", "Al", "P", "Al", "P", "P", "P", "P", "P", "P", "Al", "Al", "Al", "Al", "Al", "Al", "P", "Al", "Al", "P", "P", "Al", "Al", "P", "P", "P", "P", "Al", "Al", "P", "Al", "Ni", "P", "P", "Al", "Al", "Ni", "Ni", "Ni", "Ni", "Ni", "Ni", "Ni", "Ni", "Ni", "Ni", "Ni", "Ni", "Si", "Si", "Si", "Si", "Si", "Si", "Si", "Si", "Si", "Si", "Si", "Si", "Ni", "Ni", "Ni", "Ni", "Ni", "Ni", "Ni", "Ni", "Ni", "Ni", "Ni", "Ni", "Si", "Si", "Si", "Si", "Si", "Si", "Si", "Si", "Si", "Si", "Si", "Si", "Ni", "Ni", "Ni", "Ni", "Ni", "Ni", "Ni", "Ni", "Ni", "Ni", "Ni", "Ni", "Si", "Si", "Si", "Si", "Si", "Si", "Si", "Si", "Si", "Si", "Si", "Si", "Ni", "Ni", "Ni", "Ni", "Ni", "Ni", "Ni", "Ni", "Ni", "Ni", "Ni", "Ni", "Si", "Si", "Si", "Si", "Si", "Si", "Si", "Si", "Si", "Si", "Si", "Si"], "cartesian_positions_angstrom": [[-3.981, -1.241, -17.979], [-1.63, -2.914, -17.863], [-4.719, -7.584, -17.841], [-7.357, -5.772, -17.827], [-9.897, -3.867, -17.787], [-3.477, 2.577, -17.796], [-6.492, -2.013, -17.797], [-6.763, 0.592, -17.73], [-4.071, -3.776, -17.797], [-4.661, -10.151, -17.721], [-9.27, -0.064, -17.702], [-5.924, 4.323, -17.691], [-4.616, 0.681, -16.992], [-7.792, -3.736, -16.895], [-5.289, -5.61, -16.893], [-7.346, 2.636, -16.829], [-2.064, -0.933, -16.824], [-2.695, -7.36, -16.678], [-7.678, -0.809, -16.168], [-5.713, -8.635, -16.106], [-10.744, -5.166, -16.059], [-2.492, -3.94, -16.024], [-4.706, -2.118, -16.047], [-8.062, -7.027, -15.972], [-9.336, -3.396, -15.311], [-6.947, -5.169, -15.307], [-4.601, -4.249, -15.278], [-4.435, -6.954, -15.25], [-6.776, -2.608, -15.216], [-3.821, 1.731, -15.2], [-1.348, 0.358, -15.144], [-1.265, -2.228, -15.13], [-6.294, 3.678, -15.133], [-9.648, -0.454, -15.093], [-5.546, -0.15, -15.078], [-7.553, 1.244, -14.904], [-3.263, -0.57, -14.18], [-5.658, 1.84, -13.933], [-4.639, -8.845, -13.849], [-8.684, -5.761, -13.768], [-1.625, -4.053, -13.678], [-4.96, -2.172, -13.688], [-7.37, -0.793, -13.631], [-6.033, -4.155, -13.578], [-7.618, 4.905, -13.584], [-3.707, -5.502, -13.451], [-10.168, -3.807, -13.338], [-3.786, -1.442, -11.864], [-5.714, -8.068, -11.778], [-7.778, -6.805, -11.75], [-5.748, 2.654, -11.662], [-1.887, -2.831, -11.593], [-5.858, -2.809, -11.551], [-7.711, 3.984, -11.467], [-7.749, -1.405, -11.438], [-9.755, -2.618, -11.388], [-3.865, -6.634, -11.416], [-1.943, 1.393, -9.858], [-3.846, -0.048, -9.844], [-5.76, 1.318, -9.717], [-7.747, -5.497, -9.739], [-9.678, -4.125, -9.602], [-1.918, -4.093, -9.608], [-5.818, -4.102, -9.612], [-7.754, 5.486, -9.652], [-7.724, 0.037, -9.588], [-3.864, -5.388, -9.485], [-5.818, -8.246, -7.811], [-5.783, 2.729, -7.771], [-1.92, -2.698, -7.706], [-5.807, -2.697, -7.713], [-9.665, -2.747, -7.677], [-3.854, -1.344, -7.822], [-7.725, -6.846, -7.785], [-7.72, 4.113, -7.727], [-7.747, -1.358, -7.693], [-3.878, -6.879, -7.682], [-3.867, -0.004, -5.83], [-5.799, -4.099, -5.808], [-7.723, -5.488, -5.817], [-5.797, 1.375, -5.822], [-7.736, 5.475, -5.791], [-1.944, -4.099, -5.802], [-3.876, -5.472, -5.78], [-1.937, 1.367, -5.838], [-7.74, 0.024, -5.776], [-9.659, -4.127, -5.777], [-5.804, -8.208, -3.869], [-3.869, -1.368, -3.869], [-5.804, -2.736, -3.869], [-7.738, -6.84, -3.869], [-9.673, -2.736, -3.869], [-7.738, 4.104, -3.869], [-1.935, -2.736, -3.869], [-3.869, -6.84, -3.869], [-5.804, 2.736, -3.869], [-7.738, -1.368, -3.869], [-3.869, -5.472, -1.935], [-1.935, 1.368, -1.935], [-3.869, 0.0, -1.935], [-5.804, -4.104, -1.935], [-7.738, 0.0, -1.935], [-9.673, -4.104, -1.935], [-7.738, 5.472, -1.935], [-1.935, -4.104, -1.935], [-7.738, -5.472, -1.935], [-5.804, 1.368, -1.935], [-1.935, -2.736, 0.0], [-3.869, -6.84, 0.0], [-5.804, -8.208, 0.0], [-3.869, -1.368, 0.0], [-5.804, 2.736, 0.0], [-7.738, -1.368, 0.0], [-9.673, -2.736, 0.0], [-7.738, 4.104, 0.0], [-5.804, -2.736, 0.0], [-7.738, -6.84, 0.0], [-7.738, 5.472, 1.935], [-1.935, -4.104, 1.935], [-3.869, -5.472, 1.935], [-1.935, 1.368, 1.935], [-7.738, -5.472, 1.935], [-5.804, 1.368, 1.935], [-7.738, 0.0, 1.935], [-9.673, -4.104, 1.935], [-3.869, 0.0, 1.935], [-5.804, -4.104, 1.935], [-9.673, -2.736, 3.869], [-7.738, 4.104, 3.869], [-1.935, -2.736, 3.869], [-3.869, -6.84, 3.869], [-5.804, -2.736, 3.869], [-7.738, -6.84, 3.869], [-5.804, 2.736, 3.869], [-7.738, -1.368, 3.869], [-5.804, -8.208, 3.869], [-3.869, -1.368, 3.869], [-7.751, 0.014, 5.76], [-9.67, -4.131, 5.788], [-7.748, 5.475, 5.804], [-1.952, -4.111, 5.808], [-3.872, 0.023, 5.78], [-5.797, -4.103, 5.818], [-7.717, -5.486, 5.82], [-5.812, 1.375, 5.789], [-3.884, -5.494, 5.815], [-1.934, 1.38, 5.857], [-7.774, -1.386, 7.648], [-3.877, -1.362, 7.696], [-7.746, 4.104, 7.753], [-3.889, -6.878, 7.774], [-7.704, -6.866, 7.784], [-5.793, 2.79, 7.677], [-1.952, -2.696, 7.704], [-9.687, -2.766, 7.708], [-5.828, -2.72, 7.743], [-5.81, -8.264, 7.864], [-7.81, 0.099, 9.449], [-5.816, 1.348, 9.513], [-3.888, -5.399, 9.613], [-3.902, -0.038, 9.622], [-9.667, -4.199, 9.592], [-1.986, -4.01, 9.643], [-7.7, -5.522, 9.735], [-7.724, 5.387, 9.741], [-5.842, -4.069, 9.692], [-1.847, 1.348, 9.912], [-7.87, -1.169, 11.354], [-3.959, -1.332, 11.659], [-9.34, -3.088, 11.616], [-5.371, 1.925, 11.708], [-3.893, -6.424, 11.764], [-6.38, -2.954, 11.742], [-2.954, 0.662, 11.77], [-7.6, 4.267, 11.915], [-7.594, -6.283, 12.023], [-2.102, -3.609, 12.01], [-5.08, -8.738, 12.255], [-9.637, -0.439, 12.623], [-5.618, 3.978, 12.955], [-2.212, -1.518, 13.142], [-7.683, 2.362, 13.203], [-5.601, -6.333, 13.197], [-8.07, -4.404, 13.199], [-7.391, -8.256, 13.132], [-10.744, -4.893, 13.228], [-4.764, 0.142, 13.272], [-3.124, -7.901, 13.299], [-4.673, -2.431, 13.36], [-7.335, -0.418, 13.388], [-5.977, -4.173, 14.01], [-2.686, 0.645, 14.094], [-8.658, -2.299, 14.102], [-3.541, -5.764, 14.134], [-8.023, 4.339, 14.238], [-5.659, 1.963, 14.226], [-8.471, 0.92, 14.795], [-9.106, -5.497, 14.881], [-3.062, -2.745, 14.892], [-5.744, -1.01, 14.912], [-3.867, -9.137, 14.956], [-6.405, -7.443, 15.009], [-7.686, -3.783, 15.744], [-5.198, -5.581, 15.791], [-1.958, -0.927, 15.842], [-4.676, 3.394, 15.78], [-10.347, -1.859, 15.809], [-7.173, 2.718, 15.811], [-4.431, 0.759, 15.828], [-5.17, -3.004, 15.848], [-7.826, -1.07, 15.87], [-2.704, -4.708, 15.936], [-5.825, -9.371, 16.032], [-11.089, -5.593, 16.031], [-3.992, -1.225, 16.827], [-4.647, -7.551, 16.856], [-1.454, -2.958, 16.836], [-9.752, -3.856, 16.807], [-6.56, 0.688, 16.77], [-7.289, -5.809, 16.744], [-3.705, 2.006, 17.556], [-4.37, -4.381, 17.57], [-1.114, 0.175, 17.678], [-9.478, -0.713, 17.548], [-6.253, 3.827, 17.547], [-6.87, -2.558, 17.479], [-4.934, 0.231, 18.489], [-5.625, -6.12, 18.472], [-2.361, -1.576, 18.538], [-2.982, -7.956, 18.479], [-7.517, 2.068, 18.463], [-8.111, -4.333, 18.449], [-5.524, -8.746, 18.586], [-2.296, -4.192, 18.541], [-10.619, -5.11, 18.555], [-7.407, -0.562, 18.501], [-8.086, -6.95, 18.543], [-4.85, -2.373, 18.566], [-2.896, 0.41, 19.52], [-3.542, -5.959, 19.446], [-8.027, 4.066, 19.486], [-8.656, -2.324, 19.437], [-5.467, 2.222, 19.46], [-6.083, -4.128, 19.479], [-6.418, -7.336, 20.219], [-3.172, -2.786, 20.252], [-3.843, -9.153, 20.207], [-8.368, 0.87, 20.186], [-9.0, -5.501, 20.195], [-5.802, -0.955, 20.228], [-4.543, 0.807, 21.158], [-5.138, -5.571, 21.142], [-1.916, -1.015, 21.199], [-10.37, -1.913, 21.1], [-7.135, 2.632, 21.121], [-7.74, -3.737, 21.099], [-5.893, -9.329, 21.221], [-2.664, -4.797, 21.211], [-11.05, -5.665, 21.199], [-7.884, -1.112, 21.191], [-8.495, -7.516, 21.168], [-5.226, -2.948, 21.209], [-3.981, -1.19, 22.142], [-4.662, -7.551, 22.173], [-1.443, -3.031, 22.18], [-9.795, -3.878, 22.115], [-6.608, 0.639, 22.13], [-7.227, -5.782, 22.024], [-3.699, 2.029, 22.868], [-4.293, -4.341, 22.897], [-1.067, 0.269, 22.912], [-9.583, -0.807, 22.904], [-6.267, 3.796, 22.833], [-6.872, -2.518, 22.824]]}, "structure_relaxed_in_r2scan": {"lattice_angstrom": [[-7.738, 5.472, 0.0], [-3.869, -10.944, 0.0], [-4.035, -3.119, 41.641]], "species": ["Ni", "Ni", "Ni", "Ni", "Ni", "Ni", "Ni", "Ni", "Ni", "Ni", "Ni", "Ni", "Si", "Si", "Si", "Si", "Si", "Si", "Si", "Si", "Si", "Si", "Si", "Si", "Ni", "Ni", "Ni", "Ni", "Ni", "Ni", "Ni", "Ni", "Ni", "Ni", "Ni", "Ni", "Al", "P", "P", "Al", "P", "Ni", "Al", "P", "Al", "Al", "P", "P", "Al", "P", "Al", "Al", "Al", "P", "P", "Al", "P", "P", "Al", "P", "Al", "P", "P", "P", "Al", "Al", "Al", "Al", "Al", "Al", "Al", "Al", "P", "P", "P", "P", "P", "Al", "P", "Al", "P", "Al", "P", "Al", "P", "Al", "P", "Al", "P", "Al", "P", "Al", "P", "Al", "P", "Al", "P", "Al", "P", "Al", "P", "Al", "P", "Al", "P", "Al", "P", "Al", "P", "Al", "P", "Al", "P", "Al", "P", "Al", "P", "Al", "P", "Al", "P", "Al", "P", "Al", "P", "Al", "P", "Al", "P", "Al", "P", "Al", "P", "Al", "P", "Al", "P", "Al", "P", "Al", "P", "Al", "P", "Al", "P", "Al", "P", "P", "P", "P", "P", "P", "Al", "Al", "Al", "Al", "Al", "Al", "P", "Al", "Al", "P", "P", "Al", "Al", "P", "P", "P", "P", "Al", "Al", "P", "Al", "Ni", "P", "P", "Al", "Al", "Ni", "Ni", "Ni", "Ni", "Ni", "Ni", "Ni", "Ni", "Ni", "Ni", "Ni", "Ni", "Si", "Si", "Si", "Si", "Si", "Si", "Si", "Si", "Si", "Si", "Si", "Si", "Ni", "Ni", "Ni", "Ni", "Ni", "Ni", "Ni", "Ni", "Ni", "Ni", "Ni", "Ni", "Si", "Si", "Si", "Si", "Si", "Si", "Si", "Si", "Si", "Si", "Si", "Si", "Ni", "Ni", "Ni", "Ni", "Ni", "Ni", "Ni", "Ni", "Ni", "Ni", "Ni", "Ni", "Si", "Si", "Si", "Si", "Si", "Si", "Si", "Si", "Si", "Si", "Si", "Si", "Ni", "Ni", "Ni", "Ni", "Ni", "Ni", "Ni", "Ni", "Ni", "Ni", "Ni", "Ni", "Si", "Si", "Si", "Si", "Si", "Si", "Si", "Si", "Si", "Si", "Si", "Si"], "cartesian_positions_angstrom": [[-3.969, -1.25, -17.992], [-1.638, -2.938, -17.883], [-4.731, -7.604, -17.844], [-7.369, -5.775, -17.842], [-9.891, -3.898, -17.792], [-3.482, 2.57, -17.802], [-6.502, -2.024, -17.804], [-6.771, 0.602, -17.792], [-4.074, -3.794, -17.818], [-4.662, -10.164, -17.704], [-9.273, -0.078, -17.71], [-5.927, 4.318, -17.68], [-4.639, 0.654, -16.979], [-7.785, -3.737, -16.875], [-5.295, -5.619, -16.895], [-7.358, 2.63, -16.819], [-2.041, -0.954, -16.841], [-2.68, -7.365, -16.684], [-7.621, -0.752, -16.178], [-5.733, -8.637, -16.091], [-10.712, -5.167, -16.033], [-2.51, -3.969, -16.029], [-4.692, -2.094, -16.036], [-8.041, -7.005, -15.972], [-9.334, -3.385, -15.297], [-6.947, -5.155, -15.296], [-4.627, -4.235, -15.316], [-4.414, -6.983, -15.27], [-6.773, -2.571, -15.232], [-3.878, 1.778, -15.222], [-1.318, 0.352, -15.167], [-1.295, -2.25, -15.143], [-6.254, 3.659, -15.136], [-9.599, -0.46, -15.108], [-5.536, -0.153, -15.019], [-7.537, 1.255, -14.899], [-3.238, -0.538, -14.17], [-5.663, 1.836, -13.901], [-4.636, -8.871, -13.839], [-8.708, -5.761, -13.777], [-1.595, -4.067, -13.656], [-4.882, -2.208, -13.695], [-7.468, -0.809, -13.642], [-6.015, -4.128, -13.582], [-7.633, 4.849, -13.592], [-3.691, -5.456, -13.489], [-10.179, -3.837, -13.33], [-3.765, -1.421, -11.87], [-5.725, -8.078, -11.785], [-7.78, -6.802, -11.757], [-5.748, 2.669, -11.644], [-1.89, -2.846, -11.598], [-5.84, -2.782, -11.567], [-7.717, 3.972, -11.452], [-7.746, -1.418, -11.431], [-9.757, -2.614, -11.398], [-3.873, -6.638, -11.463], [-1.944, 1.4, -9.843], [-3.843, -0.048, -9.847], [-5.763, 1.315, -9.71], [-7.747, -5.492, -9.757], [-9.682, -4.122, -9.603], [-1.922, -4.101, -9.606], [-5.814, -4.1, -9.628], [-7.759, 5.491, -9.659], [-7.729, 0.032, -9.597], [-3.868, -5.402, -9.516], [-5.818, -8.242, -7.814], [-5.781, 2.728, -7.779], [-1.922, -2.703, -7.716], [-5.801, -2.704, -7.726], [-9.664, -2.748, -7.687], [-3.854, -1.341, -7.817], [-7.727, -6.839, -7.79], [-7.721, 4.112, -7.731], [-7.743, -1.361, -7.693], [-3.878, -6.878, -7.69], [-3.866, -0.005, -5.834], [-5.799, -4.099, -5.806], [-7.724, -5.489, -5.825], [-5.796, 1.378, -5.819], [-7.735, 5.472, -5.8], [-1.941, -4.098, -5.799], [-3.873, -5.474, -5.79], [-1.934, 1.369, -5.834], [-7.736, 0.02, -5.784], [-9.66, -4.124, -5.775], [-5.804, -8.208, -3.869], [-3.869, -1.368, -3.869], [-5.804, -2.736, -3.869], [-7.738, -6.84, -3.869], [-9.673, -2.736, -3.869], [-7.738, 4.104, -3.869], [-1.935, -2.736, -3.869], [-3.869, -6.84, -3.869], [-5.804, 2.736, -3.869], [-7.738, -1.368, -3.869], [-3.869, -5.472, -1.935], [-1.935, 1.368, -1.935], [-3.869, 0.0, -1.935], [-5.804, -4.104, -1.935], [-7.738, 0.0, -1.935], [-9.673, -4.104, -1.935], [-7.738, 5.472, -1.935], [-1.935, -4.104, -1.935], [-7.738, -5.472, -1.935], [-5.804, 1.368, -1.935], [-1.935, -2.736, 0.0], [-3.869, -6.84, 0.0], [-5.804, -8.208, 0.0], [-3.869, -1.368, 0.0], [-5.804, 2.736, 0.0], [-7.738, -1.368, 0.0], [-9.673, -2.736, 0.0], [-7.738, 4.104, 0.0], [-5.804, -2.736, 0.0], [-7.738, -6.84, 0.0], [-7.738, 5.472, 1.935], [-1.935, -4.104, 1.935], [-3.869, -5.472, 1.935], [-1.935, 1.368, 1.935], [-7.738, -5.472, 1.935], [-5.804, 1.368, 1.935], [-7.738, 0.0, 1.935], [-9.673, -4.104, 1.935], [-3.869, 0.0, 1.935], [-5.804, -4.104, 1.935], [-9.673, -2.736, 3.869], [-7.738, 4.104, 3.869], [-1.935, -2.736, 3.869], [-3.869, -6.84, 3.869], [-5.804, -2.736, 3.869], [-7.738, -6.84, 3.869], [-5.804, 2.736, 3.869], [-7.738, -1.368, 3.869], [-5.804, -8.208, 3.869], [-3.869, -1.368, 3.869], [-7.748, 0.017, 5.765], [-9.666, -4.123, 5.786], [-7.745, 5.484, 5.805], [-1.951, -4.107, 5.801], [-3.866, 0.025, 5.789], [-5.794, -4.098, 5.817], [-7.714, -5.483, 5.827], [-5.808, 1.378, 5.787], [-3.881, -5.493, 5.824], [-1.931, 1.39, 5.855], [-7.766, -1.386, 7.641], [-3.868, -1.351, 7.706], [-7.741, 4.117, 7.74], [-3.885, -6.869, 7.78], [-7.702, -6.856, 7.783], [-5.79, 2.798, 7.679], [-1.94, -2.688, 7.701], [-9.684, -2.76, 7.716], [-5.818, -2.717, 7.753], [-5.808, -8.256, 7.873], [-7.802, 0.106, 9.441], [-5.812, 1.354, 9.506], [-3.872, -5.382, 9.623], [-3.9, -0.019, 9.637], [-9.664, -4.203, 9.583], [-1.97, -3.998, 9.631], [-7.688, -5.509, 9.74], [-7.719, 5.387, 9.741], [-5.831, -4.059, 9.695], [-1.835, 1.36, 9.919], [-7.873, -1.179, 11.335], [-3.95, -1.293, 11.682], [-9.338, -3.085, 11.604], [-5.458, 1.911, 11.726], [-3.892, -6.359, 11.809], [-6.405, -2.962, 11.749], [-2.937, 0.673, 11.773], [-7.615, 4.25, 11.906], [-7.609, -6.273, 12.026], [-2.002, -3.659, 12.013], [-5.09, -8.712, 12.247], [-9.642, -0.491, 12.64], [-5.628, 3.982, 12.96], [-2.194, -1.542, 13.129], [-7.632, 2.374, 13.194], [-5.608, -6.312, 13.219], [-8.045, -4.375, 13.193], [-7.408, -8.261, 13.139], [-10.782, -4.908, 13.204], [-4.746, 0.196, 13.289], [-3.136, -7.934, 13.297], [-4.692, -2.383, 13.364], [-7.33, -0.37, 13.363], [-5.97, -4.145, 14.005], [-2.654, 0.647, 14.085], [-8.631, -2.265, 14.056], [-3.531, -5.866, 14.196], [-8.0, 4.325, 14.241], [-5.641, 1.997, 14.247], [-8.452, 0.948, 14.781], [-9.117, -5.489, 14.85], [-3.067, -2.759, 14.873], [-5.748, -0.972, 14.891], [-3.858, -9.155, 14.963], [-6.408, -7.436, 15.004], [-7.7, -3.78, 15.724], [-5.233, -5.56, 15.783], [-1.963, -0.928, 15.819], [-4.678, 3.415, 15.8], [-10.313, -1.897, 15.811], [-7.182, 2.711, 15.828], [-4.416, 0.757, 15.831], [-5.2, -2.984, 15.854], [-7.825, -1.074, 15.866], [-2.685, -4.73, 15.936], [-5.823, -9.36, 16.042], [-11.092, -5.623, 16.06], [-3.995, -1.228, 16.821], [-4.629, -7.535, 16.84], [-1.455, -2.948, 16.841], [-9.753, -3.892, 16.813], [-6.55, 0.681, 16.77], [-7.311, -5.79, 16.756], [-3.706, 2.027, 17.559], [-4.372, -4.367, 17.555], [-1.129, 0.159, 17.678], [-9.46, -0.719, 17.544], [-6.254, 3.812, 17.57], [-6.891, -2.565, 17.478], [-4.936, 0.238, 18.497], [-5.627, -6.125, 18.465], [-2.392, -1.58, 18.548], [-2.968, -7.97, 18.477], [-7.5, 2.044, 18.478], [-8.135, -4.329, 18.471], [-5.508, -8.739, 18.585], [-2.29, -4.192, 18.542], [-10.622, -5.125, 18.576], [-7.387, -0.571, 18.513], [-8.092, -6.927, 18.578], [-4.875, -2.356, 18.574], [-2.893, 0.42, 19.507], [-3.536, -5.965, 19.425], [-8.048, 4.049, 19.49], [-8.656, -2.309, 19.452], [-5.453, 2.225, 19.474], [-6.091, -4.134, 19.475], [-6.408, -7.338, 20.221], [-3.187, -2.788, 20.26], [-3.836, -9.145, 20.213], [-8.365, 0.869, 20.197], [-9.013, -5.494, 20.229], [-5.8, -0.956, 20.248], [-4.518, 0.793, 21.172], [-5.124, -5.575, 21.13], [-1.937, -1.015, 21.202], [-10.37, -1.899, 21.094], [-7.137, 2.643, 21.125], [-7.744, -3.726, 21.11], [-5.887, -9.344, 21.22], [-2.666, -4.801, 21.2], [-11.08, -5.661, 21.21], [-7.89, -1.107, 21.217], [-8.489, -7.522, 21.187], [-5.236, -2.962, 21.213], [-3.986, -1.208, 22.174], [-4.67, -7.556, 22.171], [-1.451, -3.034, 22.192], [-9.8, -3.872, 22.133], [-6.599, 0.648, 22.147], [-7.216, -5.783, 22.032], [-3.687, 2.019, 22.885], [-4.286, -4.347, 22.905], [-1.08, 0.259, 22.928], [-9.588, -0.792, 22.916], [-6.272, 3.8, 22.844], [-6.868, -2.511, 22.852]]}}, {"contact_face": "(010)", "contact_strains_percent": [1.0, -1.7], "area_angstrom2": 84.7, "formula": "Al56Ni54P56Si52", "electron_barrier_eV": 0.54, "hole_barrier_eV": 1.72, "interface_energy_J_per_m2": 1.54, "k_mesh": [6, 2, 1], "largest_force_eV_per_angstrom": 0.061, "relaxation_settled": true, "thickest_mixed_layer_angstrom": 0.0, "contact_atoms": 106, "contact_atoms_over_3.6_angstrom_from_the_semiconductors": 76, "structure_from_the_learned_potential": {"lattice_angstrom": [[0.0, 5.472, 0.0], [-15.477, 0.0, 0.0], [4.493, 2.707, 42.302]], "species": ["Ni", "Ni", "Ni", "Si", "Si", "Si", "Si", "Si", "Ni", "Ni", "Si", "Ni", "Ni", "Ni", "Ni", "Ni", "Si", "Si", "Ni", "Si", "Si", "Si", "Ni", "P", "Al", "P", "Al", "Al", "P", "Al", "P", "Al", "P", "Al", "P", "Al", "P", "Al", "P", "P", "P", "Al", "P", "P", "Al", "Al", "Al", "Al", "Al", "Al", "Al", "P", "P", "P", "P", "Al", "P", "Al", "P", "Al", "P", "Al", "P", "Al", "P", "Al", "P", "Al", "P", "Al", "P", "Al", "P", "Al", "P", "Al", "P", "Al", "P", "Al", "P", "Al", "P", "Al", "P", "Al", "P", "Al", "P", "Al", "P", "Al", "P", "Al", "P", "Al", "P", "Al", "P", "Al", "P", "Al", "P", "Al", "P", "Al", "P", "Al", "P", "Al", "P", "P", "P", "P", "P", "Al", "Al", "Al", "Al", "Al", "Al", "P", "Al", "P", "Al", "P", "P", "P", "Al", "P", "Al", "P", "Al", "Al", "P", "Si", "Si", "Si", "Ni", "Si", "Si", "Ni", "Ni", "Ni", "Ni", "Ni", "Ni", "Ni", "Si", "Ni", "Si", "Si", "Si", "Ni", "Ni", "Si", "Si", "Ni", "Ni", "Ni", "Ni", "Si", "Si", "Si", "Ni", "Ni", "Ni", "Si", "Si", "Si", "Si", "Si", "Si", "Ni", "Ni", "Ni", "Si", "Si", "Si", "Ni", "Ni", "Ni", "Ni", "Ni", "Ni", "Si", "Si", "Si", "Ni", "Ni", "Ni", "Si", "Si", "Si", "Si", "Si", "Si", "Ni", "Ni", "Ni", "Si", "Si", "Si", "Ni", "Ni", "Ni", "Ni", "Ni", "Ni", "Si", "Si", "Si", "Ni", "Ni", "Ni", "Si", "Si", "Si"], "cartesian_positions_angstrom": [[-8.987, 2.246, -17.193], [-6.431, 1.577, -17.207], [-1.252, 1.516, -17.172], [-4.813, 5.561, -17.146], [-12.467, 3.593, -17.086], [-15.038, 5.52, -17.1], [-2.05, 3.667, -17.103], [-9.703, 5.577, -17.044], [-3.836, 2.203, -17.069], [-14.184, 2.165, -17.029], [-7.252, 3.714, -17.059], [-11.504, 1.522, -17.012], [-3.72, 4.274, -15.709], [-11.351, 4.829, -15.651], [-8.779, 4.231, -15.556], [-14.056, 4.238, -15.554], [-13.081, 0.86, -15.473], [-2.889, 0.925, -15.506], [-1.127, 4.985, -15.487], [-5.455, 2.789, -15.446], [-0.337, 2.833, -15.411], [-10.408, 2.732, -15.38], [-6.271, 4.942, -15.402], [-1.396, 1.485, -13.862], [-7.965, 5.539, -13.736], [-5.92, 1.397, -13.671], [-4.404, 5.069, -13.702], [-15.117, 5.215, -13.564], [-9.801, 1.549, -13.48], [-11.534, 5.396, -13.378], [-13.427, 1.344, -13.296], [-1.869, 2.66, -11.734], [-7.738, 4.205, -11.69], [-5.878, 2.72, -11.65], [-3.858, 4.004, -11.691], [-9.634, 2.803, -11.516], [0.006, 4.069, -11.555], [-13.496, 2.8, -11.472], [-11.562, 4.108, -11.447], [-1.948, 1.348, -9.76], [-5.8, 1.359, -9.72], [-3.876, 5.441, -9.742], [-9.631, 1.386, -9.631], [-13.541, 1.365, -9.615], [-7.73, 5.465, -9.677], [0.0, 5.476, -9.646], [-11.579, 5.523, -9.575], [-1.944, 2.727, -7.782], [-5.791, 2.727, -7.757], [-9.652, 2.748, -7.701], [-13.542, 2.752, -7.695], [-3.866, 4.108, -7.784], [-7.714, 4.102, -7.745], [-0.013, 4.1, -7.734], [-11.595, 4.105, -7.695], [-11.604, 0.011, -5.778], [-13.548, 1.362, -5.792], [-7.724, -0.001, -5.801], [-9.66, 1.362, -5.794], [-3.865, -0.008, -5.814], [-5.791, 1.369, -5.82], [-0.012, 0.002, -5.795], [-1.941, 1.374, -5.833], [-9.673, 2.736, -3.869], [-11.608, 4.104, -3.869], [-5.804, 2.736, -3.869], [-7.738, 4.104, -3.869], [-1.935, 2.736, -3.869], [-3.869, 4.104, -3.869], [-13.542, 2.736, -3.869], [0.0, 4.104, -3.869], [-7.738, 0.0, -1.935], [-9.673, 1.368, -1.935], [-3.869, 0.0, -1.935], [-5.804, 1.368, -1.935], [0.0, 0.0, -1.935], [-1.935, 1.368, -1.935], [-11.608, 0.0, -1.935], [-13.542, 1.368, -1.935], [-5.804, 2.736, 0.0], [-7.738, 4.104, 0.0], [-1.935, 2.736, 0.0], [-3.869, 4.104, 0.0], [-13.542, 2.736, 0.0], [0.0, 4.104, 0.0], [-9.673, 2.736, 0.0], [-11.608, 4.104, 0.0], [-3.869, 0.0, 1.935], [-5.804, 1.368, 1.935], [0.0, 0.0, 1.935], [-1.935, 1.368, 1.935], [-11.608, 0.0, 1.935], [-13.542, 1.368, 1.935], [-7.738, 0.0, 1.935], [-9.673, 1.368, 1.935], [-1.935, 2.736, 3.869], [-3.869, 4.104, 3.869], [-13.542, 2.736, 3.869], [0.0, 4.104, 3.869], [-9.673, 2.736, 3.869], [-11.608, 4.104, 3.869], [-5.804, 2.736, 3.869], [-7.738, 4.104, 3.869], [0.013, 0.008, 5.779], [-1.932, 1.359, 5.778], [-11.605, -0.015, 5.813], [-13.527, 1.362, 5.811], [-7.758, -0.022, 5.829], [-9.678, 1.366, 5.835], [-3.88, 0.012, 5.776], [-5.83, 1.355, 5.8], [-3.886, 4.089, 7.689], [-15.447, 4.112, 7.704], [-11.618, 4.086, 7.775], [-7.771, 4.075, 7.813], [-1.922, 2.779, 7.655], [-5.824, 2.728, 7.715], [-13.546, 2.718, 7.745], [-9.695, 2.692, 7.8], [-3.847, 5.526, 9.542], [-15.458, 5.526, 9.59], [-1.91, 1.359, 9.519], [-11.7, 5.443, 9.708], [-5.822, 1.321, 9.62], [-7.698, 5.384, 9.791], [-9.684, 1.256, 9.749], [-13.562, 1.454, 9.754], [-3.778, 4.069, 11.365], [-1.889, 2.647, 11.448], [-0.151, 4.266, 11.551], [-5.471, 2.468, 11.628], [-11.749, 4.115, 11.731], [-10.229, 2.318, 11.761], [-13.789, 2.788, 11.799], [-7.233, 4.201, 11.921], [-0.753, 5.446, 13.454], [-6.165, 5.543, 13.473], [-11.286, 5.5, 13.511], [-12.098, 2.183, 13.463], [-3.43, 3.575, 13.542], [-8.719, 3.636, 13.568], [-6.956, 2.224, 13.549], [-4.406, 1.477, 13.608], [-14.602, 1.476, 13.621], [-1.699, 2.072, 13.718], [-9.55, 1.515, 13.768], [-1.852, 4.234, 15.08], [-4.535, 4.877, 15.094], [-13.078, 0.957, 15.127], [-9.665, 4.913, 15.134], [-0.054, 2.814, 15.115], [-7.88, 0.905, 15.162], [-5.389, 2.758, 15.155], [-7.081, 4.227, 15.23], [-12.257, 4.29, 15.273], [-2.82, 0.832, 15.146], [-10.643, 2.797, 15.209], [-14.811, 4.956, 15.266], [-14.714, 1.512, 16.86], [-4.404, 1.493, 16.797], [-9.556, 1.511, 16.772], [-13.856, 3.675, 16.857], [-3.505, 3.691, 16.79], [-8.697, 3.686, 16.841], [-1.811, 2.17, 16.716], [-6.982, 2.182, 16.858], [-12.155, 2.186, 16.869], [-0.944, 5.462, 16.83], [-6.095, 5.479, 16.854], [-11.252, 5.506, 16.87], [-0.234, 2.734, 18.488], [-5.344, 2.741, 18.496], [-10.502, 2.722, 18.508], [-12.207, 4.231, 18.514], [-1.915, 4.232, 18.501], [-7.059, 4.229, 18.509], [-13.106, 0.933, 18.528], [-2.776, 0.967, 18.462], [-7.956, 0.942, 18.51], [-14.812, 4.919, 18.517], [-4.468, 4.919, 18.501], [-9.637, 4.92, 18.527], [-14.73, 1.495, 20.169], [-4.402, 1.497, 20.175], [-9.547, 1.495, 20.202], [-13.843, 3.663, 20.175], [-3.526, 3.671, 20.183], [-8.673, 3.667, 20.19], [-1.828, 2.182, 20.175], [-6.975, 2.178, 20.184], [-12.135, 2.184, 20.193], [-0.959, 5.479, 20.177], [-6.101, 5.476, 20.18], [-11.25, 5.479, 20.194], [-0.195, 2.724, 21.863], [-5.384, 2.723, 21.87], [-10.498, 2.746, 21.873], [-12.217, 4.228, 21.853], [-1.9, 4.231, 21.86], [-7.061, 4.229, 21.86], [-13.12, 0.937, 21.851], [-2.797, 0.935, 21.844], [-7.919, 0.965, 21.904], [-14.804, 4.92, 21.842], [-4.493, 4.915, 21.849], [-9.615, 4.918, 21.869], [-14.718, 1.509, 23.591], [-4.395, 1.509, 23.513], [-9.558, 1.491, 23.564], [-13.856, 3.683, 23.521], [-3.543, 3.672, 23.514], [-8.654, 3.689, 23.576], [-1.84, 2.184, 23.504], [-6.964, 2.165, 23.652], [-12.141, 2.179, 23.501], [-0.937, 5.505, 23.499], [-6.099, 5.456, 23.539], [-11.25, 5.478, 23.507]]}, "structure_relaxed_in_r2scan": {"lattice_angstrom": [[0.0, 5.472, 0.0], [-15.477, 0.0, 0.0], [4.483, 2.708, 42.292]], "species": ["Ni", "Ni", "Ni", "Si", "Si", "Si", "Si", "Si", "Ni", "Ni", "Si", "Ni", "Ni", "Ni", "Ni", "Ni", "Si", "Si", "Ni", "Si", "Si", "Si", "Ni", "P", "Al", "P", "Al", "Al", "P", "Al", "P", "Al", "P", "Al", "P", "Al", "P", "Al", "P", "P", "P", "Al", "P", "P", "Al", "Al", "Al", "Al", "Al", "Al", "Al", "P", "P", "P", "P", "Al", "P", "Al", "P", "Al", "P", "Al", "P", "Al", "P", "Al", "P", "Al", "P", "Al", "P", "Al", "P", "Al", "P", "Al", "P", "Al", "P", "Al", "P", "Al", "P", "Al", "P", "Al", "P", "Al", "P", "Al", "P", "Al", "P", "Al", "P", "Al", "P", "Al", "P", "Al", "P", "Al", "P", "Al", "P", "Al", "P", "Al", "P", "Al", "P", "P", "P", "P", "P", "Al", "Al", "Al", "Al", "Al", "Al", "P", "Al", "P", "Al", "P", "P", "P", "Al", "P", "Al", "P", "Al", "Al", "P", "Si", "Si", "Si", "Ni", "Si", "Si", "Ni", "Ni", "Ni", "Ni", "Ni", "Ni", "Ni", "Si", "Ni", "Si", "Si", "Si", "Ni", "Ni", "Si", "Si", "Ni", "Ni", "Ni", "Ni", "Si", "Si", "Si", "Ni", "Ni", "Ni", "Si", "Si", "Si", "Si", "Si", "Si", "Ni", "Ni", "Ni", "Si", "Si", "Si", "Ni", "Ni", "Ni", "Ni", "Ni", "Ni", "Si", "Si", "Si", "Ni", "Ni", "Ni", "Si", "Si", "Si", "Si", "Si", "Si", "Ni", "Ni", "Ni", "Si", "Si", "Si", "Ni", "Ni", "Ni", "Ni", "Ni", "Ni", "Si", "Si", "Si", "Ni", "Ni", "Ni", "Si", "Si", "Si"], "cartesian_positions_angstrom": [[-8.963, 2.238, -17.163], [-6.411, 1.566, -17.166], [-1.26, 1.525, -17.162], [-4.777, 5.571, -17.16], [-12.472, 3.582, -17.076], [-15.05, 5.542, -17.117], [-2.056, 3.672, -17.104], [-9.699, 5.606, -17.041], [-3.836, 2.212, -17.054], [-14.19, 2.168, -17.016], [-7.209, 3.679, -17.074], [-11.495, 1.535, -16.981], [-3.717, 4.292, -15.707], [-11.35, 4.838, -15.663], [-8.736, 4.253, -15.621], [-14.086, 4.261, -15.592], [-13.095, 0.853, -15.466], [-2.871, 0.93, -15.516], [-1.131, 4.985, -15.488], [-5.422, 2.802, -15.412], [-0.342, 2.839, -15.422], [-10.364, 2.76, -15.374], [-6.268, 4.943, -15.415], [-1.368, 1.497, -13.876], [-8.016, 5.544, -13.784], [-5.935, 1.389, -13.689], [-4.423, 5.067, -13.707], [-15.127, 5.208, -13.582], [-9.82, 1.569, -13.45], [-11.506, 5.389, -13.387], [-13.41, 1.274, -13.263], [-1.883, 2.647, -11.747], [-7.75, 4.219, -11.704], [-5.9, 2.716, -11.675], [-3.876, 3.999, -11.7], [-9.631, 2.809, -11.5], [-0.008, 4.059, -11.572], [-13.506, 2.789, -11.495], [-11.567, 4.098, -11.45], [-1.957, 1.34, -9.759], [-5.808, 1.362, -9.727], [-3.887, 5.435, -9.763], [-9.637, 1.378, -9.621], [-13.552, 1.366, -9.615], [-7.731, 5.462, -9.696], [-0.007, 5.47, -9.672], [-11.591, 5.521, -9.598], [-1.949, 2.718, -7.796], [-5.794, 2.72, -7.77], [-9.656, 2.747, -7.708], [-13.548, 2.75, -7.707], [-3.871, 4.105, -7.788], [-7.717, 4.102, -7.749], [-0.019, 4.098, -7.74], [-11.6, 4.105, -7.7], [-11.606, 0.009, -5.788], [-13.55, 1.364, -5.79], [-7.723, -0.003, -5.811], [-9.662, 1.362, -5.79], [-3.866, -0.011, -5.826], [-5.792, 1.37, -5.816], [-0.015, -0.0, -5.807], [-1.944, 1.376, -5.828], [-9.673, 2.736, -3.869], [-11.608, 4.104, -3.869], [-5.804, 2.736, -3.869], [-7.738, 4.104, -3.869], [-1.935, 2.736, -3.869], [-3.869, 4.104, -3.869], [-13.542, 2.736, -3.869], [0.0, 4.104, -3.869], [-7.738, 0.0, -1.935], [-9.673, 1.368, -1.935], [-3.869, 0.0, -1.935], [-5.804, 1.368, -1.935], [0.0, 0.0, -1.935], [-1.935, 1.368, -1.935], [-11.608, 0.0, -1.935], [-13.542, 1.368, -1.935], [-5.804, 2.736, 0.0], [-7.738, 4.104, 0.0], [-1.935, 2.736, 0.0], [-3.869, 4.104, 0.0], [-13.542, 2.736, 0.0], [0.0, 4.104, 0.0], [-9.673, 2.736, 0.0], [-11.608, 4.104, 0.0], [-3.869, 0.0, 1.935], [-5.804, 1.368, 1.935], [0.0, 0.0, 1.935], [-1.935, 1.368, 1.935], [-11.608, 0.0, 1.935], [-13.542, 1.368, 1.935], [-7.738, 0.0, 1.935], [-9.673, 1.368, 1.935], [-1.935, 2.736, 3.869], [-3.869, 4.104, 3.869], [-13.542, 2.736, 3.869], [0.0, 4.104, 3.869], [-9.673, 2.736, 3.869], [-11.608, 4.104, 3.869], [-5.804, 2.736, 3.869], [-7.738, 4.104, 3.869], [0.013, 0.012, 5.786], [-1.934, 1.364, 5.779], [-11.604, -0.016, 5.826], [-13.526, 1.368, 5.811], [-7.762, -0.022, 5.841], [-9.681, 1.37, 5.835], [-3.883, 0.014, 5.784], [-5.831, 1.36, 5.801], [-3.892, 4.094, 7.685], [-15.449, 4.107, 7.694], [-11.621, 4.095, 7.786], [-7.774, 4.073, 7.809], [-1.929, 2.782, 7.672], [-5.826, 2.728, 7.734], [-13.543, 2.72, 7.763], [-9.702, 2.693, 7.816], [-3.85, 5.518, 9.564], [-15.45, 5.536, 9.572], [-1.91, 1.353, 9.519], [-11.718, 5.443, 9.739], [-5.83, 1.312, 9.63], [-7.708, 5.374, 9.801], [-9.696, 1.26, 9.76], [-13.567, 1.474, 9.772], [-3.756, 4.001, 11.331], [-1.854, 2.641, 11.457], [-0.165, 4.294, 11.522], [-5.474, 2.461, 11.64], [-11.762, 4.112, 11.754], [-10.25, 2.317, 11.772], [-13.84, 2.794, 11.855], [-7.203, 4.214, 11.927], [-0.717, 5.476, 13.446], [-6.173, 5.551, 13.476], [-11.253, 5.516, 13.487], [-12.096, 2.181, 13.491], [-3.45, 3.566, 13.534], [-8.694, 3.644, 13.579], [-6.958, 2.226, 13.541], [-4.441, 1.501, 13.644], [-14.565, 1.497, 13.691], [-1.703, 2.081, 13.731], [-9.546, 1.536, 13.77], [-1.853, 4.249, 15.048], [-4.546, 4.881, 15.078], [-13.044, 0.921, 15.148], [-9.663, 4.926, 15.117], [-0.06, 2.845, 15.114], [-7.879, 0.912, 15.158], [-5.402, 2.779, 15.176], [-7.085, 4.237, 15.216], [-12.233, 4.283, 15.255], [-2.833, 0.828, 15.14], [-10.6, 2.814, 15.229], [-14.795, 4.95, 15.24], [-14.708, 1.527, 16.838], [-4.414, 1.505, 16.796], [-9.54, 1.514, 16.786], [-13.842, 3.682, 16.842], [-3.506, 3.704, 16.776], [-8.686, 3.707, 16.843], [-1.808, 2.177, 16.673], [-6.981, 2.182, 16.86], [-12.141, 2.181, 16.859], [-0.929, 5.463, 16.798], [-6.098, 5.474, 16.854], [-11.227, 5.488, 16.867], [-0.245, 2.736, 18.465], [-5.356, 2.746, 18.493], [-10.49, 2.728, 18.509], [-12.207, 4.233, 18.515], [-1.916, 4.248, 18.491], [-7.062, 4.245, 18.533], [-13.11, 0.937, 18.508], [-2.78, 0.98, 18.433], [-7.954, 0.952, 18.519], [-14.809, 4.916, 18.507], [-4.468, 4.92, 18.499], [-9.632, 4.922, 18.544], [-14.73, 1.507, 20.152], [-4.398, 1.511, 20.168], [-9.538, 1.508, 20.217], [-13.844, 3.662, 20.158], [-3.528, 3.675, 20.173], [-8.666, 3.67, 20.206], [-1.827, 2.175, 20.162], [-6.968, 2.174, 20.199], [-12.129, 2.176, 20.174], [-0.96, 5.489, 20.156], [-6.092, 5.483, 20.192], [-11.242, 5.488, 20.189], [-0.204, 2.728, 21.849], [-5.379, 2.724, 21.884], [-10.51, 2.755, 21.876], [-12.226, 4.242, 21.829], [-1.909, 4.24, 21.832], [-7.053, 4.244, 21.874], [-13.128, 0.943, 21.837], [-2.808, 0.95, 21.844], [-7.916, 0.974, 21.93], [-14.815, 4.92, 21.811], [-4.487, 4.915, 21.846], [-9.613, 4.92, 21.867], [-14.718, 1.509, 23.566], [-4.386, 1.527, 23.532], [-9.57, 1.501, 23.565], [-13.863, 3.701, 23.508], [-3.523, 3.687, 23.519], [-8.656, 3.697, 23.583], [-1.831, 2.178, 23.502], [-6.96, 2.173, 23.688], [-12.15, 2.179, 23.49], [-0.933, 5.479, 23.498], [-6.075, 5.461, 23.564], [-11.256, 5.474, 23.501]]}}, {"contact_face": "(100)", "contact_strains_percent": [1.7, -7.0], "area_angstrom2": 105.9, "formula": "Al70Ni87P70Si72", "electron_barrier_eV": 0.75, "hole_barrier_eV": 1.51, "interface_energy_J_per_m2": 1.28, "k_mesh": [4, 2, 1], "largest_force_eV_per_angstrom": 0.048, "relaxation_settled": true, "thickest_mixed_layer_angstrom": 0.3, "contact_atoms": 159, "contact_atoms_over_3.6_angstrom_from_the_semiconductors": 108, "structure_from_the_learned_potential": {"lattice_angstrom": [[3.869, 5.472, 0.0], [-11.608, 10.944, 0.0], [3.615, -6.125, 44.064]], "species": ["Ni", "Ni", "Ni", "Ni", "Ni", "Ni", "Ni", "Ni", "Ni", "Ni", "Ni", "Ni", "Si", "Si", "Si", "Si", "Si", "Si", "Si", "Si", "Si", "Si", "Si", "Si", "Ni", "Ni", "Ni", "Ni", "Ni", "Ni", "Ni", "Ni", "Ni", "Ni", "Ni", "Ni", "Al", "P", "Al", "P", "P", "Ni", "Ni", "Al", "Al", "P", "Al", "P", "P", "Al", "P", "P", "Al", "P", "Al", "Al", "P", "Al", "Al", "Al", "P", "Al", "Al", "Al", "P", "P", "P", "P", "Al", "P", "Al", "P", "Al", "P", "Al", "P", "Al", "P", "Al", "P", "Al", "P", "Al", "P", "Al", "P", "Al", "P", "Al", "P", "Al", "P", "Al", "P", "Al", "P", "Al", "P", "Al", "P", "Al", "P", "Al", "P", "Al", "P", "Al", "P", "Al", "P", "Al", "P", "Al", "P", "Al", "P", "Al", "P", "Al", "P", "Al", "P", "Al", "P", "Al", "P", "Al", "P", "Al", "P", "Al", "P", "Al", "P", "Al", "P", "Al", "P", "P", "P", "P", "P", "P", "Al", "Al", "Al", "Al", "Al", "Al", "Al", "Al", "Al", "P", "P", "P", "Al", "P", "P", "P", "P", "Al", "Al", "Al", "P", "P", "Al", "P", "Al", "P", "P", "P", "Al", "Al", "Al", "Al", "P", "Al", "P", "Ni", "Ni", "Ni", "Ni", "Ni", "Ni", "Ni", "Ni", "Ni", "Ni", "Ni", "Ni", "Ni", "Si", "Si", "Si", "Si", "Si", "Si", "Si", "Si", "Si", "Si", "Si", "Si", "Ni", "Ni", "Ni", "Ni", "Ni", "Ni", "Ni", "Ni", "Ni", "Ni", "Ni", "Ni", "Si", "Si", "Si", "Si", "Si", "Si", "Si", "Si", "Si", "Si", "Si", "Si", "Ni", "Ni", "Ni", "Ni", "Ni", "Ni", "Ni", "Ni", "Ni", "Ni", "Ni", "Ni", "Si", "Si", "Si", "Si", "Si", "Si", "Si", "Si", "Si", "Si", "Si", "Si", "Ni", "Ni", "Ni", "Ni", "Ni", "Ni", "Ni", "Ni", "Ni", "Ni", "Ni", "Ni", "Si", "Si", "Si", "Si", "Si", "Si", "Si", "Si", "Si", "Si", "Si", "Si", "Ni", "Ni", "Ni", "Ni", "Ni", "Ni", "Ni", "Ni", "Ni", "Ni", "Ni", "Ni", "Si", "Si", "Si", "Si", "Si", "Si", "Si", "Si", "Si", "Si", "Si", "Si"], "cartesian_positions_angstrom": [[-4.646, 6.209, -16.064], [1.679, 6.191, -15.966], [-7.261, 11.674, -15.899], [0.023, 3.424, -15.905], [-2.547, 8.87, -15.802], [-8.939, 8.991, -15.726], [-8.928, 14.838, -15.797], [-3.85, 3.879, -15.815], [-2.089, 6.473, -15.803], [0.444, 1.015, -15.79], [-4.524, 12.038, -15.721], [-6.419, 9.331, -15.696], [-4.627, 8.184, -15.011], [-0.247, 5.387, -14.969], [-2.592, 10.926, -14.932], [-2.002, 2.732, -14.959], [-7.03, 13.674, -14.892], [-9.276, 11.053, -14.898], [1.527, 2.633, -14.272], [-1.109, 8.019, -14.127], [-6.034, 11.143, -14.092], [2.797, 5.6, -14.125], [-3.756, 5.782, -14.073], [-7.672, 8.201, -13.857], [0.902, 6.645, -13.451], [-0.448, 3.414, -13.326], [-3.169, 3.741, -13.325], [-7.975, 12.038, -13.292], [-3.964, 11.502, -13.227], [-1.546, 5.985, -13.241], [-3.373, 7.942, -13.189], [-8.181, 14.521, -13.221], [-10.75, 11.726, -13.182], [-9.404, 9.567, -13.13], [-5.632, 9.173, -13.111], [-1.772, 10.046, -12.904], [-5.739, 6.976, -12.16], [-7.502, 10.161, -12.14], [-5.976, 12.946, -12.108], [0.159, 5.036, -11.946], [-3.81, 9.737, -11.866], [-3.586, 5.871, -11.827], [2.438, 5.425, -11.834], [1.618, 2.889, -11.751], [-1.906, 2.465, -11.706], [-7.082, 15.536, -11.629], [-1.89, 7.809, -11.446], [-0.085, 9.284, -11.222], [-5.751, 12.325, -9.805], [-7.712, 11.027, -9.872], [-9.616, 12.527, -9.745], [-5.842, 6.8, -9.735], [-3.876, 10.863, -9.738], [2.024, 6.806, -9.641], [-0.022, 5.544, -9.633], [-11.442, 11.036, -9.56], [-2.058, 6.713, -9.425], [-4.0, 5.378, -9.413], [-5.761, 13.681, -7.825], [-5.853, 8.227, -7.82], [-7.755, 9.644, -7.888], [-1.886, 2.738, -7.692], [-9.611, 13.74, -7.73], [-2.014, 8.195, -7.61], [-3.913, 9.572, -7.752], [0.035, 4.11, -7.753], [-7.664, 15.068, -7.719], [-3.897, 3.987, -7.578], [-7.722, 10.936, -5.848], [-5.799, 12.333, -5.853], [-3.91, 5.483, -5.75], [-1.954, 6.795, -5.743], [-3.888, 10.948, -5.808], [-5.833, 6.863, -5.852], [-11.562, 10.953, -5.779], [-9.641, 12.33, -5.822], [0.007, 5.472, -5.794], [1.96, 6.818, -5.795], [-5.804, 13.68, -3.869], [-7.738, 9.576, -3.869], [-1.935, 8.208, -3.869], [-3.869, 4.104, -3.869], [-5.804, 8.208, -3.869], [-3.869, 9.576, -3.869], [-9.673, 13.68, -3.869], [-7.738, 15.048, -3.869], [-1.935, 2.736, -3.869], [0.0, 4.104, -3.869], [-7.738, 10.944, -1.935], [-5.804, 12.312, -1.935], [-3.869, 5.472, -1.935], [-1.935, 6.84, -1.935], [-3.869, 10.944, -1.935], [-5.804, 6.84, -1.935], [-11.608, 10.944, -1.935], [-9.673, 12.312, -1.935], [0.0, 5.472, -1.935], [1.935, 6.84, -1.935], [-5.804, 13.68, 0.0], [-7.738, 9.576, 0.0], [-1.935, 8.208, 0.0], [-3.869, 4.104, 0.0], [-5.804, 8.208, 0.0], [-3.869, 9.576, 0.0], [-9.673, 13.68, 0.0], [-7.738, 15.048, 0.0], [-1.935, 2.736, 0.0], [0.0, 4.104, 0.0], [-7.738, 10.944, 1.935], [-5.804, 12.312, 1.935], [-3.869, 5.472, 1.935], [-1.935, 6.84, 1.935], [-3.869, 10.944, 1.935], [-5.804, 6.84, 1.935], [-11.608, 10.944, 1.935], [-9.673, 12.312, 1.935], [0.0, 5.472, 1.935], [1.935, 6.84, 1.935], [-5.804, 13.68, 3.869], [-7.738, 9.576, 3.869], [-1.935, 8.208, 3.869], [-3.869, 4.104, 3.869], [-5.804, 8.208, 3.869], [-3.869, 9.576, 3.869], [-9.673, 13.68, 3.869], [-7.738, 15.048, 3.869], [-1.935, 2.736, 3.869], [0.0, 4.104, 3.869], [-7.754, 10.951, 5.788], [-5.815, 12.305, 5.793], [-3.878, 5.458, 5.794], [-1.94, 6.813, 5.784], [-3.884, 10.935, 5.802], [-5.816, 6.823, 5.795], [-11.6, 10.946, 5.821], [-9.672, 12.333, 5.842], [0.016, 5.474, 5.802], [1.95, 6.846, 5.815], [-3.884, 4.046, 7.7], [-7.766, 9.566, 7.71], [-3.895, 9.538, 7.728], [0.03, 4.136, 7.763], [-7.727, 15.08, 7.8], [-5.826, 13.679, 7.709], [-1.962, 8.172, 7.705], [-5.838, 8.19, 7.715], [-1.898, 2.754, 7.745], [-9.657, 13.7, 7.8], [-3.928, 5.416, 9.604], [-7.775, 10.946, 9.624], [0.047, 5.552, 9.669], [-3.915, 10.885, 9.666], [-5.834, 12.253, 9.604], [-5.847, 6.758, 9.612], [-1.992, 6.76, 9.608], [-7.705, 16.466, 9.752], [1.994, 6.904, 9.72], [-9.652, 12.369, 9.803], [-7.728, 9.418, 11.435], [-3.955, 3.971, 11.467], [-5.878, 13.632, 11.48], [-2.035, 8.095, 11.521], [-5.78, 8.047, 11.56], [-3.937, 9.528, 11.613], [0.08, 4.286, 11.637], [-1.848, 2.879, 11.612], [-7.691, 15.126, 11.72], [-9.656, 13.786, 11.748], [-1.836, 6.869, 13.588], [-5.729, 12.55, 13.585], [-5.338, 6.868, 13.609], [-7.901, 9.991, 13.643], [-4.491, 4.39, 13.681], [-4.26, 10.382, 13.83], [0.014, 5.224, 13.872], [-1.714, 2.331, 13.91], [-7.357, 15.573, 14.077], [-9.684, 12.997, 14.055], [-7.339, 7.416, 14.107], [0.14, 7.502, 14.824], [-3.643, 6.263, 14.989], [-7.702, 13.378, 15.008], [0.106, 3.104, 15.086], [-2.208, 4.22, 15.055], [2.238, 5.964, 15.123], [-2.189, 8.443, 15.141], [-6.436, 11.127, 15.133], [-5.28, 14.048, 15.126], [-9.288, 11.113, 15.165], [-2.377, 10.918, 15.235], [-5.038, 8.41, 15.22], [2.215, 3.826, 15.804], [-7.033, 9.111, 15.963], [-4.441, 12.001, 16.02], [0.387, 1.066, 16.006], [-1.617, 6.392, 16.06], [-0.441, 9.568, 16.144], [-3.509, 9.344, 16.739], [-7.856, 11.957, 16.796], [-5.152, 6.657, 16.831], [0.958, 6.646, 16.872], [-6.28, 14.85, 16.862], [-0.959, 3.962, 16.929], [0.863, 2.793, 17.626], [-3.329, 5.625, 17.701], [-5.935, 11.074, 17.664], [2.885, 5.518, 17.641], [-1.659, 8.227, 17.746], [-8.22, 8.195, 17.704], [-8.211, 14.019, 17.692], [-5.545, 8.634, 17.77], [-9.882, 11.391, 17.761], [-2.963, 3.212, 17.827], [-3.272, 11.356, 17.809], [-0.834, 5.895, 18.056], [0.987, 4.772, 18.714], [-1.11, 2.087, 18.63], [-1.445, 10.265, 18.7], [-6.314, 13.046, 18.659], [-3.62, 7.611, 18.699], [-7.989, 10.246, 18.631], [-2.261, 4.818, 19.543], [-0.368, 7.592, 19.527], [-4.768, 10.297, 19.417], [-9.482, 13.039, 19.412], [-6.845, 7.57, 19.427], [-7.448, 15.749, 19.373], [0.29, 3.139, 20.316], [2.325, 5.911, 20.316], [-2.23, 8.643, 20.354], [-6.686, 11.365, 20.296], [-4.101, 5.922, 20.382], [-8.716, 8.61, 20.287], [-0.28, 5.547, 20.493], [-2.279, 2.798, 20.459], [-2.816, 11.031, 20.4], [-7.503, 13.742, 20.402], [-4.874, 8.283, 20.422], [-9.332, 11.004, 20.345], [2.264, 3.888, 21.282], [0.415, 1.121, 21.275], [-0.262, 9.374, 21.343], [-4.724, 12.068, 21.28], [-2.163, 6.637, 21.358], [-6.741, 9.351, 21.29], [-0.91, 3.887, 22.083], [1.054, 6.627, 22.083], [-3.478, 9.362, 22.07], [-7.99, 12.069, 22.013], [-5.402, 6.623, 22.086], [-6.078, 14.815, 22.023], [0.949, 2.798, 22.929], [2.895, 5.536, 22.925], [-1.606, 8.292, 22.987], [-6.128, 11.011, 22.914], [-3.549, 5.548, 22.991], [-8.073, 8.265, 22.928], [-0.911, 5.905, 23.072], [-2.856, 3.168, 23.067], [-3.504, 11.371, 23.042], [-8.039, 14.089, 22.995], [-5.442, 8.642, 23.025], [-9.951, 11.361, 22.999], [0.932, 4.813, 23.925], [-0.999, 2.079, 23.922], [-1.648, 10.313, 23.957], [-6.17, 13.021, 23.894], [-3.572, 7.571, 23.94], [-8.101, 10.285, 23.88], [-2.298, 4.841, 24.718], [-0.312, 7.554, 24.713], [-4.909, 10.306, 24.672], [-9.391, 13.021, 24.655], [-6.774, 7.554, 24.667], [-7.472, 15.755, 24.644], [0.369, 3.169, 25.547], [2.27, 5.896, 25.535], [-2.161, 8.636, 25.569], [-6.81, 11.357, 25.548], [-4.161, 5.908, 25.612], [-8.643, 8.624, 25.526], [-0.341, 5.532, 25.688], [-2.21, 2.826, 25.682], [-2.952, 11.01, 25.666], [-7.421, 13.742, 25.618], [-4.802, 8.299, 25.673], [-9.389, 10.995, 25.599], [2.32, 3.852, 26.507], [0.386, 1.155, 26.486], [-0.196, 9.342, 26.575], [-4.858, 12.081, 26.519], [-2.179, 6.642, 26.618], [-6.674, 9.336, 26.514], [-0.787, 3.875, 27.373], [0.998, 6.674, 27.305], [-3.34, 9.313, 27.32], [-8.147, 12.136, 27.267], [-5.517, 6.666, 27.3], [-6.018, 14.786, 27.253]]}, "structure_relaxed_in_r2scan": {"lattice_angstrom": [[3.869, 5.472, 0.0], [-11.608, 10.944, 0.0], [3.604, -6.104, 44.064]], "species": ["Ni", "Ni", "Ni", "Ni", "Ni", "Ni", "Ni", "Ni", "Ni", "Ni", "Ni", "Ni", "Si", "Si", "Si", "Si", "Si", "Si", "Si", "Si", "Si", "Si", "Si", "Si", "Ni", "Ni", "Ni", "Ni", "Ni", "Ni", "Ni", "Ni", "Ni", "Ni", "Ni", "Ni", "Al", "P", "Al", "P", "P", "Ni", "Ni", "Al", "Al", "P", "Al", "P", "P", "Al", "P", "P", "Al", "P", "Al", "Al", "P", "Al", "Al", "Al", "P", "Al", "Al", "Al", "P", "P", "P", "P", "Al", "P", "Al", "P", "Al", "P", "Al", "P", "Al", "P", "Al", "P", "Al", "P", "Al", "P", "Al", "P", "Al", "P", "Al", "P", "Al", "P", "Al", "P", "Al", "P", "Al", "P", "Al", "P", "Al", "P", "Al", "P", "Al", "P", "Al", "P", "Al", "P", "Al", "P", "Al", "P", "Al", "P", "Al", "P", "Al", "P", "Al", "P", "Al", "P", "Al", "P", "Al", "P", "Al", "P", "Al", "P", "Al", "P", "Al", "P", "Al", "P", "P", "P", "P", "P", "P", "Al", "Al", "Al", "Al", "Al", "Al", "Al", "Al", "Al", "P", "P", "P", "Al", "P", "P", "P", "P", "Al", "Al", "Al", "P", "P", "Al", "P", "Al", "P", "P", "P", "Al", "Al", "Al", "Al", "P", "Al", "P", "Ni", "Ni", "Ni", "Ni", "Ni", "Ni", "Ni", "Ni", "Ni", "Ni", "Ni", "Ni", "Ni", "Si", "Si", "Si", "Si", "Si", "Si", "Si", "Si", "Si", "Si", "Si", "Si", "Ni", "Ni", "Ni", "Ni", "Ni", "Ni", "Ni", "Ni", "Ni", "Ni", "Ni", "Ni", "Si", "Si", "Si", "Si", "Si", "Si", "Si", "Si", "Si", "Si", "Si", "Si", "Ni", "Ni", "Ni", "Ni", "Ni", "Ni", "Ni", "Ni", "Ni", "Ni", "Ni", "Ni", "Si", "Si", "Si", "Si", "Si", "Si", "Si", "Si", "Si", "Si", "Si", "Si", "Ni", "Ni", "Ni", "Ni", "Ni", "Ni", "Ni", "Ni", "Ni", "Ni", "Ni", "Ni", "Si", "Si", "Si", "Si", "Si", "Si", "Si", "Si", "Si", "Si", "Si", "Si", "Ni", "Ni", "Ni", "Ni", "Ni", "Ni", "Ni", "Ni", "Ni", "Ni", "Ni", "Ni", "Si", "Si", "Si", "Si", "Si", "Si", "Si", "Si", "Si", "Si", "Si", "Si"], "cartesian_positions_angstrom": [[-4.612, 6.188, -16.094], [1.752, 6.183, -15.982], [-7.203, 11.672, -15.908], [-0.023, 3.413, -15.913], [-2.58, 8.848, -15.848], [-8.975, 8.93, -15.738], [-8.962, 14.79, -15.807], [-3.862, 3.831, -15.861], [-2.025, 6.476, -15.86], [0.533, 1.032, -15.8], [-4.471, 11.999, -15.74], [-6.42, 9.293, -15.7], [-4.62, 8.156, -15.02], [-0.224, 5.397, -15.004], [-2.55, 10.875, -14.938], [-2.025, 2.736, -14.976], [-7.076, 13.663, -14.893], [-9.216, 11.01, -14.908], [1.435, 2.67, -14.273], [-1.146, 8.034, -14.163], [-5.959, 11.079, -14.124], [2.858, 5.581, -14.142], [-3.672, 5.758, -14.165], [-7.684, 8.171, -13.863], [0.934, 6.63, -13.489], [-0.494, 3.493, -13.32], [-3.219, 3.703, -13.373], [-7.84, 11.964, -13.306], [-3.91, 11.491, -13.236], [-1.53, 6.007, -13.278], [-3.384, 7.937, -13.182], [-8.243, 14.466, -13.237], [-10.672, 11.713, -13.235], [-9.437, 9.497, -13.171], [-5.655, 9.102, -13.133], [-1.804, 9.989, -12.888], [-5.68, 6.936, -12.082], [-7.521, 10.09, -12.143], [-5.836, 12.856, -12.116], [0.135, 5.098, -11.952], [-3.858, 9.744, -11.887], [-3.581, 5.763, -11.968], [2.414, 5.369, -11.893], [1.589, 2.862, -11.762], [-1.962, 2.46, -11.722], [-7.111, 15.55, -11.698], [-1.902, 7.704, -11.442], [-0.147, 9.268, -11.234], [-5.779, 12.315, -9.787], [-7.735, 11.014, -9.89], [-9.63, 12.522, -9.749], [-5.91, 6.807, -9.675], [-3.918, 10.852, -9.728], [2.027, 6.835, -9.635], [-0.01, 5.581, -9.617], [-11.442, 11.02, -9.598], [-2.048, 6.725, -9.367], [-4.022, 5.434, -9.474], [-5.774, 13.685, -7.827], [-5.884, 8.233, -7.793], [-7.774, 9.658, -7.875], [-1.89, 2.758, -7.698], [-9.622, 13.736, -7.738], [-2.0, 8.222, -7.594], [-3.929, 9.561, -7.738], [0.036, 4.124, -7.753], [-7.68, 15.076, -7.731], [-3.892, 4.027, -7.619], [-7.733, 10.941, -5.851], [-5.808, 12.339, -5.85], [-3.907, 5.484, -5.769], [-1.952, 6.804, -5.734], [-3.898, 10.949, -5.814], [-5.84, 6.862, -5.836], [-11.569, 10.957, -5.791], [-9.648, 12.337, -5.818], [0.008, 5.48, -5.8], [1.959, 6.831, -5.796], [-5.804, 13.68, -3.869], [-7.738, 9.576, -3.869], [-1.935, 8.208, -3.869], [-3.869, 4.104, -3.869], [-5.804, 8.208, -3.869], [-3.869, 9.576, -3.869], [-9.673, 13.68, -3.869], [-7.738, 15.048, -3.869], [-1.935, 2.736, -3.869], [0.0, 4.104, -3.869], [-7.738, 10.944, -1.935], [-5.804, 12.312, -1.935], [-3.869, 5.472, -1.935], [-1.935, 6.84, -1.935], [-3.869, 10.944, -1.935], [-5.804, 6.84, -1.935], [-11.608, 10.944, -1.935], [-9.673, 12.312, -1.935], [0.0, 5.472, -1.935], [1.935, 6.84, -1.935], [-5.804, 13.68, 0.0], [-7.738, 9.576, 0.0], [-1.935, 8.208, 0.0], [-3.869, 4.104, 0.0], [-5.804, 8.208, 0.0], [-3.869, 9.576, 0.0], [-9.673, 13.68, 0.0], [-7.738, 15.048, 0.0], [-1.935, 2.736, 0.0], [0.0, 4.104, 0.0], [-7.738, 10.944, 1.935], [-5.804, 12.312, 1.935], [-3.869, 5.472, 1.935], [-1.935, 6.84, 1.935], [-3.869, 10.944, 1.935], [-5.804, 6.84, 1.935], [-11.608, 10.944, 1.935], [-9.673, 12.312, 1.935], [0.0, 5.472, 1.935], [1.935, 6.84, 1.935], [-5.804, 13.68, 3.869], [-7.738, 9.576, 3.869], [-1.935, 8.208, 3.869], [-3.869, 4.104, 3.869], [-5.804, 8.208, 3.869], [-3.869, 9.576, 3.869], [-9.673, 13.68, 3.869], [-7.738, 15.048, 3.869], [-1.935, 2.736, 3.869], [0.0, 4.104, 3.869], [-7.754, 10.945, 5.798], [-5.816, 12.304, 5.794], [-3.89, 5.451, 5.808], [-1.952, 6.815, 5.789], [-3.888, 10.924, 5.818], [-5.823, 6.824, 5.805], [-11.602, 10.946, 5.822], [-9.672, 12.335, 5.839], [0.01, 5.48, 5.802], [1.946, 6.852, 5.814], [-3.906, 4.041, 7.714], [-7.762, 9.562, 7.718], [-3.907, 9.533, 7.749], [0.02, 4.144, 7.752], [-7.728, 15.081, 7.793], [-5.824, 13.674, 7.72], [-1.982, 8.155, 7.732], [-5.843, 8.169, 7.754], [-1.91, 2.764, 7.746], [-9.664, 13.707, 7.796], [-3.958, 5.375, 9.653], [-7.779, 10.958, 9.622], [0.039, 5.553, 9.664], [-3.927, 10.861, 9.711], [-5.832, 12.259, 9.618], [-5.865, 6.749, 9.668], [-2.022, 6.733, 9.634], [-7.713, 16.475, 9.736], [1.985, 6.91, 9.704], [-9.657, 12.373, 9.78], [-7.76, 9.46, 11.441], [-3.976, 3.884, 11.498], [-5.898, 13.67, 11.479], [-2.079, 8.023, 11.588], [-5.851, 8.036, 11.64], [-3.974, 9.486, 11.656], [0.094, 4.272, 11.61], [-1.824, 2.864, 11.608], [-7.706, 15.153, 11.701], [-9.642, 13.786, 11.727], [-1.8, 6.726, 13.65], [-5.655, 12.619, 13.587], [-5.284, 6.769, 13.626], [-7.922, 10.049, 13.654], [-4.51, 4.41, 13.691], [-4.275, 10.464, 13.822], [0.174, 5.21, 13.839], [-1.642, 2.314, 13.904], [-7.436, 15.662, 14.053], [-9.635, 13.035, 14.056], [-7.24, 7.424, 14.1], [0.187, 7.505, 14.814], [-3.622, 6.18, 15.105], [-7.68, 13.49, 15.081], [0.137, 3.131, 15.108], [-2.082, 4.311, 14.876], [2.231, 5.992, 15.141], [-2.095, 8.403, 15.143], [-6.471, 11.236, 15.132], [-5.153, 14.054, 15.164], [-9.344, 11.146, 15.179], [-2.426, 10.876, 15.29], [-4.941, 8.323, 15.227], [2.217, 3.863, 15.814], [-6.882, 9.155, 15.935], [-4.464, 12.012, 16.029], [0.361, 1.103, 16.029], [-1.596, 6.408, 16.11], [-0.286, 9.486, 16.132], [-3.441, 9.296, 16.726], [-7.891, 12.008, 16.808], [-5.176, 6.633, 16.858], [0.937, 6.689, 16.888], [-6.244, 14.851, 16.814], [-1.022, 3.968, 16.898], [0.864, 2.832, 17.617], [-3.37, 5.601, 17.722], [-6.025, 11.016, 17.643], [2.854, 5.552, 17.646], [-1.628, 8.258, 17.765], [-8.161, 8.243, 17.671], [-8.156, 14.074, 17.705], [-5.463, 8.644, 17.755], [-9.921, 11.38, 17.758], [-2.938, 3.207, 17.914], [-3.33, 11.327, 17.805], [-0.859, 5.887, 18.083], [0.965, 4.801, 18.713], [-1.094, 2.109, 18.645], [-1.489, 10.289, 18.722], [-6.264, 13.031, 18.618], [-3.588, 7.599, 18.711], [-8.046, 10.271, 18.636], [-2.286, 4.836, 19.561], [-0.366, 7.591, 19.544], [-4.807, 10.301, 19.398], [-9.462, 13.053, 19.368], [-6.816, 7.571, 19.378], [-7.472, 15.772, 19.364], [0.319, 3.155, 20.31], [2.312, 5.909, 20.312], [-2.221, 8.645, 20.374], [-6.704, 11.364, 20.275], [-4.118, 5.923, 20.398], [-8.691, 8.618, 20.269], [-0.297, 5.555, 20.511], [-2.272, 2.811, 20.492], [-2.856, 11.038, 20.407], [-7.473, 13.754, 20.373], [-4.862, 8.294, 20.427], [-9.353, 11.022, 20.353], [2.293, 3.882, 21.27], [0.4, 1.137, 21.269], [-0.251, 9.377, 21.349], [-4.741, 12.074, 21.263], [-2.175, 6.633, 21.36], [-6.719, 9.348, 21.27], [-0.901, 3.886, 22.079], [1.059, 6.622, 22.082], [-3.482, 9.365, 22.072], [-7.984, 12.078, 21.991], [-5.408, 6.623, 22.082], [-6.069, 14.818, 21.998], [0.946, 2.808, 22.911], [2.893, 5.543, 22.921], [-1.623, 8.298, 22.977], [-6.133, 11.019, 22.899], [-3.561, 5.558, 23.004], [-8.075, 8.278, 22.898], [-0.911, 5.908, 23.07], [-2.856, 3.167, 23.062], [-3.503, 11.376, 23.028], [-8.026, 14.092, 22.978], [-5.444, 8.641, 23.024], [-9.943, 11.361, 22.98], [0.931, 4.824, 23.913], [-1.006, 2.085, 23.917], [-1.657, 10.316, 23.952], [-6.168, 13.031, 23.866], [-3.584, 7.58, 23.941], [-8.097, 10.293, 23.862], [-2.283, 4.831, 24.707], [-0.337, 7.572, 24.702], [-4.888, 10.309, 24.656], [-9.402, 13.035, 24.633], [-6.797, 7.566, 24.655], [-7.46, 15.762, 24.628], [0.354, 3.168, 25.499], [2.282, 5.888, 25.51], [-2.186, 8.635, 25.563], [-6.762, 11.361, 25.507], [-4.139, 5.897, 25.591], [-8.656, 8.62, 25.49], [-0.328, 5.546, 25.683], [-2.239, 2.819, 25.673], [-2.928, 11.022, 25.67], [-7.428, 13.748, 25.581], [-4.824, 8.3, 25.667], [-9.369, 11.007, 25.571], [2.308, 3.843, 26.484], [0.401, 1.155, 26.455], [-0.219, 9.338, 26.601], [-4.814, 12.082, 26.511], [-2.157, 6.638, 26.61], [-6.695, 9.347, 26.515], [-0.799, 3.862, 27.346], [1.031, 6.66, 27.297], [-3.366, 9.322, 27.33], [-8.076, 12.117, 27.224], [-5.453, 6.646, 27.289], [-6.036, 14.797, 27.215]]}}], "notes_on_the_results": {"notes": ["the search could add or remove atoms at the chemical potentials given, as if from a reservoir, and the interface energy includes what that gained; had the two crystals been their only source, with pure elements left over, the same cells would give 1.84 J/m², or less if those elements reacted in turn"]}, "run_times": ["structure search with the learned potential PET-MAD, 7 runs (154 to 299 atoms): 773 to 1,700 s each on 16 vCPUs (AMD EPYC, Intel Xeon).", "r²SCAN relaxation in our DFT code, 3 runs (218 to 274 atoms): 310 to 619 s each on 16 vCPUs (AMD EPYC, Intel Xeon).", "r²SCAN single point in our DFT code (265 atoms): 760 s on 60 vCPUs (AMD EPYC).", "r²SCAN single point in our DFT code, 2 runs (274 to 299 atoms): 179 to 266 s each on 60 vCPUs (Intel Xeon).", "r²SCAN single point in our DFT code (218 atoms): 289 s on 16 vCPUs (AMD EPYC).", "r²SCAN relaxation in our DFT code (299 atoms): 296 s on 60 vCPUs (Intel Xeon)."]}